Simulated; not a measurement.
{"material": "W in Ni at 700 K", "family": "solutes at the grain boundaries of a chip's metals", "design": {"metal": "Ni", "solute": "W", "kelvin": 700}, "subject": "A solute's segregation to high-angle grain boundaries of a metal", "method": "The DFT code: r²SCAN with PAW at 420 eV and Gaussian smearing of 0.2 eV, extrapolated to none, with spin where the host is Ni, and a starting spin on solutes that may keep one. One solute lies in a cube of 108 atoms, or at one of three high-angle boundaries in a periodic bicrystal of 88 to 100. The learned potential PET-OMat (or PET-MAD, for O and F in Ni) picks up to four sites at each, and DFT relaxes them. The boundaries' widths, the harmonic vibrations and the thermal expansion come from such a potential. White and Coghlan's isotherm combines the sites. Each energy is corrected, from DFT's stress, for the strain that the cell would release if the grain could swell or the boundary widen. The boundary's stiffness is the potential's.", "check_against_measurements": {"summary": "Fourteen pairs, eleven in Cu or Ni and one each in Al, Pt and Nb, were compared with tracer diffusion, Auger spectra, microanalysis and boundary energies (among them Divinski and co-workers' on Ag, Bi, Ge and Ni in Cu), whose methods can differ by 0.3 eV, and by 0.9 for Fe in Cu. The change between two solutes, which was tested only in Cu and Ni, was 0.28 eV off, against 0.46 for predicting no change (in Cu alone, 0.27 against 0.34), with 17 of 18 large changes in the right direction, and our values were on average 0.2 eV too strong, and up to 0.5, or 0.7 for Co in Nb, a metal that isn't offered because one of our boundaries in it is unsound. The measured values were about 0.6 of ours, so the error grows with the strength, and none stronger than −1.1 eV was checked outside Fe. In Fe, which isn't offered, ten pairs did worse than predicting no change (0.55 against 0.35). Six more pairs, whose measurements are probably only bounds, came out 0.2 to 0.7 eV stronger than those, and nothing checks a solute in Ag, the deepest site or the added volume. The clean boundaries' energies, which the reports print, failed a check against hot metals (0.92 J/m² in Cu, against 0.63).", "properties": {"free energy of segregation to the boundaries": {"bar": "missed, with an error in a change of 0.28 eV on the fourteen pairs that we picked after seeing the measurements and before calculating, which is just at the bar and beats the 0.46 of predicting no change, and of 0.47 eV, with 12 of 18 large changes in the right direction, under the rules as first written, where predicting no change gives 0.39", "least_change_taken_as_resolved": "0.55 eV"}}, "failed": {"a clean boundary's energy": "an error in a change of 0.60 in the logarithm, against a bar of 0.30 and 0.50 for predicting no change"}}, "limits": "Three ordered boundaries stand for a polycrystal's. The sites fill independently, so solutes neither attract nor repel one another, beyond their own images 7 to 10 Å away. Whether the solute would dissolve or precipitate isn't tested. A site is set aside if the boundary rebuilds around it and stays so without the solute. In the small cell one grain can slide about 1 Å towards a solute. Such sites are kept, and their number is rough. A solute with no preference comes out near −0.05 eV, since the sites that are counted can make several monolayers. A solute with spin starts from one state in each cell, and no lower one is sought. In test cells of non-magnetic metals, of which only Cu's had a grain boundary, other starts lowered none by more than 0.13 eV, except Co in Au (0.7 eV).", "values": [{"property": "volume that one dissolved atom adds", "value": 5.215, "unit": "Å³"}, {"property": "free energy of segregation to the boundaries", "value": -0.23, "unit": "eV"}, {"property": "segregation energy at the deepest site that was calculated", "value": -0.294, "unit": "eV"}], "free_energy_of_segregation_eV_by_kelvin": {"400": -0.233, "500": -0.231, "600": -0.23, "700": -0.23, "800": -0.231, "900": -0.232}, "report": "Ni is fcc here, with a = 3.478 Å and a bulk modulus of 220 GPa, and is ferromagnetic, with 0.80 µB an atom.\nIn the grain, W (in place of one Ni, 12 neighbours at 2.49 Å and the next at 3.49) changes the volume by +5.21 Å³, or +50% of one Ni atom's. The learned potential PET-OMat relaxed that cell, and r²SCAN relaxed it further.\nThe energy to move one W from the grain to each site, without vibrations, so that a negative one attracts it. The learned potential PET-OMat picked and first relaxed these sites, and r²SCAN in the DFT code relaxed them further wherever its forces asked for that. A site's number names a place in that clean boundary, and is the same for every solute in this metal. Its count can take in other sites that are nearly alike.\n  Σ5(210) tilt, clean 1.42 J/m² at 0 K:\n    -0.28 eV, counted as 7.4 sites/nm² (in place of one Ni, 0.0 Å from site 3, 12 neighbours at 2.55–2.63 Å and the next at 3.43)\n    -0.21 eV, counted as 7.4 sites/nm² (in place of one Ni, 0.2 Å from site 2, 11 neighbours at 2.43–2.67 Å and the next at 3.06)\n    -0.17 eV, counted as 7.4 sites/nm² (in place of one Ni, 0.2 Å from site 2, 11 neighbours at 2.43–2.67 Å and the next at 3.04)\n  Σ9(221) tilt, clean 1.30 J/m² at 0 K:\n    -0.29 eV, counted as 11.0 sites/nm² (in place of one Ni, 0.3 Å from site 2, with like sites only 2.46 Å apart, 11 neighbours at 2.32–2.69 Å and the next at 3.19)\n    -0.23 eV, counted as 11.0 sites/nm² (in place of one Ni, 0.1 Å from site 6, with like sites only 2.45 Å apart, 12 neighbours at 2.46–2.55 Å and the next at 3.40)\n    -0.20 eV, counted as 11.0 sites/nm² (in place of one Ni, 0.1 Å from site 3, with like sites only 2.46 Å apart, 12 neighbours at 2.44–2.86 Å and the next at 3.27)\n  Σ5(100) twist, clean 1.24 J/m² at 0 K:\n    -0.29 eV, counted as 6.6 sites/nm² (in place of one Ni, 0.0 Å from site 2, 12 neighbours at 2.54–2.57 Å and the next at 3.41)\n    -0.19 eV, counted as 26.4 sites/nm² (in place of one Ni, 0.1 Å from site 3, with like sites only 2.43 Å apart, 12 neighbours at 2.44–2.55 Å and the next at 3.43)\n    -0.12 eV, counted as 26.4 sites/nm² (in place of one Ni, 0.2 Å from site 1, with like sites only 2.27 Å apart, 11 neighbours at 2.31–2.88 Å and the next at 3.29)\n    Sites set aside, since the metal stayed rebuilt in the potential once the solute was gone: 1.\nTo the three boundaries together, at 700 K and a quarter of a monolayer, the free energy of segregation is -0.23 eV. It would be -0.27 without the vibrations and thermal expansion, which are the learned potential's, on the structures that it relaxed.", "cells": [{"cell": "clean grain", "dft_version": "0.2.0", "k_mesh": [6, 6, 6], "energy_eV": -631290.782181443, "stress_GPa": [[-0.0694, 0.0, 0.0], [0.0, -0.0694, -0.0], [0.0, -0.0, -0.0694]], "total_site_moment_bohr_magnetons": 86.29, "start_made_by": "the ideal lattice", "start_angstrom": {"symbols": ["Ni", "Ni", "Ni", "Ni", "Ni", "Ni", "Ni", "Ni", "Ni", "Ni", "Ni", "Ni", "Ni", "Ni", "Ni", "Ni", "Ni", "Ni", "Ni", "Ni", "Ni", "Ni", "Ni", "Ni", "Ni", "Ni", "Ni", "Ni", "Ni", "Ni", "Ni", "Ni", "Ni", "Ni", "Ni", "Ni", "Ni", "Ni", "Ni", "Ni", "Ni", "Ni", "Ni", "Ni", "Ni", "Ni", "Ni", "Ni", "Ni", "Ni", "Ni", "Ni", "Ni", "Ni", "Ni", "Ni", "Ni", "Ni", "Ni", "Ni", "Ni", "Ni", "Ni", "Ni", "Ni", "Ni", "Ni", "Ni", "Ni", "Ni", "Ni", "Ni", "Ni", "Ni", "Ni", "Ni", "Ni", "Ni", "Ni", "Ni", "Ni", "Ni", "Ni", "Ni", "Ni", "Ni", "Ni", "Ni", "Ni", "Ni", "Ni", "Ni", "Ni", "Ni", "Ni", "Ni", "Ni", "Ni", "Ni", "Ni", "Ni", "Ni", "Ni", "Ni", "Ni", "Ni", "Ni", "Ni"], "cell": [[10.4352, 0.0, 0.0], [0.0, 10.4352, 0.0], [0.0, 0.0, 10.4352]], "positions": [[0.0, 0.0, 0.0], [0.0, 1.7392, 1.7392], [1.7392, 0.0, 1.7392], [1.7392, 1.7392, 0.0], [0.0, 0.0, 3.4784], [0.0, 1.7392, 5.2176], [1.7392, 0.0, 5.2176], [1.7392, 1.7392, 3.4784], [0.0, 0.0, 6.9568], [0.0, 1.7392, 8.696], [1.7392, 0.0, 8.696], [1.7392, 1.7392, 6.9568], [0.0, 3.4784, 0.0], [0.0, 5.2176, 1.7392], [1.7392, 3.4784, 1.7392], [1.7392, 5.2176, 0.0], [0.0, 3.4784, 3.4784], [0.0, 5.2176, 5.2176], [1.7392, 3.4784, 5.2176], [1.7392, 5.2176, 3.4784], [0.0, 3.4784, 6.9568], [0.0, 5.2176, 8.696], [1.7392, 3.4784, 8.696], [1.7392, 5.2176, 6.9568], [0.0, 6.9568, 0.0], [0.0, 8.696, 1.7392], [1.7392, 6.9568, 1.7392], [1.7392, 8.696, 0.0], [0.0, 6.9568, 3.4784], [0.0, 8.696, 5.2176], [1.7392, 6.9568, 5.2176], [1.7392, 8.696, 3.4784], [0.0, 6.9568, 6.9568], [0.0, 8.696, 8.696], [1.7392, 6.9568, 8.696], [1.7392, 8.696, 6.9568], [3.4784, 0.0, 0.0], [3.4784, 1.7392, 1.7392], [5.2176, 0.0, 1.7392], [5.2176, 1.7392, 0.0], [3.4784, 0.0, 3.4784], [3.4784, 1.7392, 5.2176], [5.2176, 0.0, 5.2176], [5.2176, 1.7392, 3.4784], [3.4784, 0.0, 6.9568], [3.4784, 1.7392, 8.696], [5.2176, 0.0, 8.696], [5.2176, 1.7392, 6.9568], [3.4784, 3.4784, 0.0], [3.4784, 5.2176, 1.7392], [5.2176, 3.4784, 1.7392], [5.2176, 5.2176, 0.0], [3.4784, 3.4784, 3.4784], [3.4784, 5.2176, 5.2176], [5.2176, 3.4784, 5.2176], [5.2176, 5.2176, 3.4784], [3.4784, 3.4784, 6.9568], [3.4784, 5.2176, 8.696], [5.2176, 3.4784, 8.696], [5.2176, 5.2176, 6.9568], [3.4784, 6.9568, 0.0], [3.4784, 8.696, 1.7392], [5.2176, 6.9568, 1.7392], [5.2176, 8.696, 0.0], [3.4784, 6.9568, 3.4784], [3.4784, 8.696, 5.2176], [5.2176, 6.9568, 5.2176], [5.2176, 8.696, 3.4784], [3.4784, 6.9568, 6.9568], [3.4784, 8.696, 8.696], [5.2176, 6.9568, 8.696], [5.2176, 8.696, 6.9568], [6.9568, 0.0, 0.0], [6.9568, 1.7392, 1.7392], [8.696, 0.0, 1.7392], [8.696, 1.7392, 0.0], [6.9568, 0.0, 3.4784], [6.9568, 1.7392, 5.2176], [8.696, 0.0, 5.2176], [8.696, 1.7392, 3.4784], [6.9568, 0.0, 6.9568], [6.9568, 1.7392, 8.696], [8.696, 0.0, 8.696], [8.696, 1.7392, 6.9568], [6.9568, 3.4784, 0.0], [6.9568, 5.2176, 1.7392], [8.696, 3.4784, 1.7392], [8.696, 5.2176, 0.0], [6.9568, 3.4784, 3.4784], [6.9568, 5.2176, 5.2176], [8.696, 3.4784, 5.2176], [8.696, 5.2176, 3.4784], [6.9568, 3.4784, 6.9568], [6.9568, 5.2176, 8.696], [8.696, 3.4784, 8.696], [8.696, 5.2176, 6.9568], [6.9568, 6.9568, 0.0], [6.9568, 8.696, 1.7392], [8.696, 6.9568, 1.7392], [8.696, 8.696, 0.0], [6.9568, 6.9568, 3.4784], [6.9568, 8.696, 5.2176], [8.696, 6.9568, 5.2176], [8.696, 8.696, 3.4784], [6.9568, 6.9568, 6.9568], [6.9568, 8.696, 8.696], [8.696, 6.9568, 8.696], [8.696, 8.696, 6.9568]]}, "relaxed_by_dft_angstrom": {"symbols": ["Ni", "Ni", "Ni", "Ni", "Ni", "Ni", "Ni", "Ni", "Ni", "Ni", "Ni", "Ni", "Ni", "Ni", "Ni", "Ni", "Ni", "Ni", "Ni", "Ni", "Ni", "Ni", "Ni", "Ni", "Ni", "Ni", "Ni", "Ni", "Ni", "Ni", "Ni", "Ni", "Ni", "Ni", "Ni", "Ni", "Ni", "Ni", "Ni", "Ni", "Ni", "Ni", "Ni", "Ni", "Ni", "Ni", "Ni", "Ni", "Ni", "Ni", "Ni", "Ni", "Ni", "Ni", "Ni", "Ni", "Ni", "Ni", "Ni", "Ni", "Ni", "Ni", "Ni", "Ni", "Ni", "Ni", "Ni", "Ni", "Ni", "Ni", "Ni", "Ni", "Ni", "Ni", "Ni", "Ni", "Ni", "Ni", "Ni", "Ni", "Ni", "Ni", "Ni", "Ni", "Ni", "Ni", "Ni", "Ni", "Ni", "Ni", "Ni", "Ni", "Ni", "Ni", "Ni", "Ni", "Ni", "Ni", "Ni", "Ni", "Ni", "Ni", "Ni", "Ni", "Ni", "Ni", "Ni", "Ni"], "cell": [[10.4352, 0.0, 0.0], [0.0, 10.4352, 0.0], [0.0, 0.0, 10.4352]], "positions": [[-0.0, -0.0, -0.0], [-0.0, 1.7392, 1.7392], [1.7392, -0.0, 1.7392], [1.7392, 1.7392, -0.0], [-0.0, -0.0, 3.4784], [-0.0, 1.7392, 5.2176], [1.7392, -0.0, 5.2176], [1.7392, 1.7392, 3.4784], [-0.0, -0.0, 6.9568], [-0.0, 1.7392, 8.696], [1.7392, -0.0, 8.696], [1.7392, 1.7392, 6.9568], [-0.0, 3.4784, -0.0], [-0.0, 5.2176, 1.7392], [1.7392, 3.4784, 1.7392], [1.7392, 5.2176, -0.0], [-0.0, 3.4784, 3.4784], [-0.0, 5.2176, 5.2176], [1.7392, 3.4784, 5.2176], [1.7392, 5.2176, 3.4784], [-0.0, 3.4784, 6.9568], [-0.0, 5.2176, 8.696], [1.7392, 3.4784, 8.696], [1.7392, 5.2176, 6.9568], [-0.0, 6.9568, -0.0], [-0.0, 8.696, 1.7392], [1.7392, 6.9568, 1.7392], [1.7392, 8.696, -0.0], [-0.0, 6.9568, 3.4784], [-0.0, 8.696, 5.2176], [1.7392, 6.9568, 5.2176], [1.7392, 8.696, 3.4784], [-0.0, 6.9568, 6.9568], [-0.0, 8.696, 8.696], [1.7392, 6.9568, 8.696], [1.7392, 8.696, 6.9568], [3.4784, -0.0, -0.0], [3.4784, 1.7392, 1.7392], [5.2176, -0.0, 1.7392], [5.2176, 1.7392, -0.0], [3.4784, -0.0, 3.4784], [3.4784, 1.7392, 5.2176], [5.2176, -0.0, 5.2176], [5.2176, 1.7392, 3.4784], [3.4784, -0.0, 6.9568], [3.4784, 1.7392, 8.696], [5.2176, -0.0, 8.696], [5.2176, 1.7392, 6.9568], [3.4784, 3.4784, -0.0], [3.4784, 5.2176, 1.7392], [5.2176, 3.4784, 1.7392], [5.2176, 5.2176, -0.0], [3.4784, 3.4784, 3.4784], [3.4784, 5.2176, 5.2176], [5.2176, 3.4784, 5.2176], [5.2176, 5.2176, 3.4784], [3.4784, 3.4784, 6.9568], [3.4784, 5.2176, 8.696], [5.2176, 3.4784, 8.696], [5.2176, 5.2176, 6.9568], [3.4784, 6.9568, -0.0], [3.4784, 8.696, 1.7392], [5.2176, 6.9568, 1.7392], [5.2176, 8.696, -0.0], [3.4784, 6.9568, 3.4784], [3.4784, 8.696, 5.2176], [5.2176, 6.9568, 5.2176], [5.2176, 8.696, 3.4784], [3.4784, 6.9568, 6.9568], [3.4784, 8.696, 8.696], [5.2176, 6.9568, 8.696], [5.2176, 8.696, 6.9568], [6.9568, -0.0, -0.0], [6.9568, 1.7392, 1.7392], [8.696, -0.0, 1.7392], [8.696, 1.7392, -0.0], [6.9568, -0.0, 3.4784], [6.9568, 1.7392, 5.2176], [8.696, -0.0, 5.2176], [8.696, 1.7392, 3.4784], [6.9568, -0.0, 6.9568], [6.9568, 1.7392, 8.696], [8.696, -0.0, 8.696], [8.696, 1.7392, 6.9568], [6.9568, 3.4784, -0.0], [6.9568, 5.2176, 1.7392], [8.696, 3.4784, 1.7392], [8.696, 5.2176, -0.0], [6.9568, 3.4784, 3.4784], [6.9568, 5.2176, 5.2176], [8.696, 3.4784, 5.2176], [8.696, 5.2176, 3.4784], [6.9568, 3.4784, 6.9568], [6.9568, 5.2176, 8.696], [8.696, 3.4784, 8.696], [8.696, 5.2176, 6.9568], [6.9568, 6.9568, -0.0], [6.9568, 8.696, 1.7392], [8.696, 6.9568, 1.7392], [8.696, 8.696, -0.0], [6.9568, 6.9568, 3.4784], [6.9568, 8.696, 5.2176], [8.696, 6.9568, 5.2176], [8.696, 8.696, 3.4784], [6.9568, 6.9568, 6.9568], [6.9568, 8.696, 8.696], [8.696, 6.9568, 8.696], [8.696, 8.696, 6.9568]]}}, {"cell": "grain with one W", "site": "in place of one Ni, 12 neighbours at 2.49 Å and the next at 3.49", "energy_from_the_grain_eV": 0.0, "dft_version": "0.2.0", "k_mesh": [6, 6, 6], "energy_eV": -635842.3661658121, "stress_GPa": [[-1.0799, 0.0, -0.0], [0.0, -1.0799, -0.0], [-0.0, -0.0, -1.0799]], "total_site_moment_bohr_magnetons": 83.13, "start_made_by": "relaxation in the learned potential PET-OMat", "start_angstrom": {"symbols": ["W", "Ni", "Ni", "Ni", "Ni", "Ni", "Ni", "Ni", "Ni", "Ni", "Ni", "Ni", "Ni", "Ni", "Ni", "Ni", "Ni", "Ni", "Ni", "Ni", "Ni", "Ni", "Ni", "Ni", "Ni", "Ni", "Ni", "Ni", "Ni", "Ni", "Ni", "Ni", "Ni", "Ni", "Ni", "Ni", "Ni", "Ni", "Ni", "Ni", "Ni", "Ni", "Ni", "Ni", "Ni", "Ni", "Ni", "Ni", "Ni", "Ni", "Ni", "Ni", "Ni", "Ni", "Ni", "Ni", "Ni", "Ni", "Ni", "Ni", "Ni", "Ni", "Ni", "Ni", "Ni", "Ni", "Ni", "Ni", "Ni", "Ni", "Ni", "Ni", "Ni", "Ni", "Ni", "Ni", "Ni", "Ni", "Ni", "Ni", "Ni", "Ni", "Ni", "Ni", "Ni", "Ni", "Ni", "Ni", "Ni", "Ni", "Ni", "Ni", "Ni", "Ni", "Ni", "Ni", "Ni", "Ni", "Ni", "Ni", "Ni", "Ni", "Ni", "Ni", "Ni", "Ni", "Ni", "Ni"], "cell": [[10.4352, 0.0, 0.0], [0.0, 10.4352, 0.0], [0.0, 0.0, 10.4352]], "positions": [[0.001142, 0.002503, 0.005775], [0.001142, 1.758182, 1.761454], [1.75682, 0.002503, 1.761454], [1.75682, 1.758182, 0.005775], [0.001142, 0.002503, 3.494657], [0.001142, 1.744959, 5.223375], [1.743597, 0.002503, 5.223375], [1.744503, 1.745865, 3.489975], [0.001142, 0.002503, 6.952093], [0.001142, 1.758182, 8.685296], [1.75682, 0.002503, 8.685296], [1.744503, 1.745865, 6.956775], [0.001142, 3.491385, 0.005775], [0.001142, 5.220103, 1.748231], [1.744503, 3.486703, 1.749137], [1.743597, 5.220103, 0.005775], [0.001142, 3.498147, 3.501419], [0.001142, 5.220103, 5.223375], [1.74466, 3.482682, 5.223375], [1.74466, 5.220103, 3.485954], [0.001142, 3.498147, 6.945331], [0.001142, 5.220103, 8.69852], [1.744503, 3.486703, 8.697613], [1.74466, 5.220103, 6.960796], [0.001142, 6.948821, 0.005775], [0.001142, 8.682024, 1.761454], [1.744503, 6.953503, 1.749137], [1.75682, 8.682024, 0.005775], [0.001142, 6.942059, 3.501419], [0.001142, 8.695248, 5.223375], [1.74466, 6.957524, 5.223375], [1.744503, 8.694341, 3.489975], [0.001142, 6.942059, 6.945331], [0.001142, 8.682024, 8.685296], [1.744503, 6.953503, 8.697613], [1.744503, 8.694341, 6.956775], [3.490023, 0.002503, 0.005775], [3.485341, 1.745865, 1.749137], [5.218742, 0.002503, 1.748231], [5.218742, 1.744959, 0.005775], [3.496785, 0.002503, 3.501419], [3.481321, 1.746021, 5.223375], [5.218742, 0.002503, 5.223375], [5.218742, 1.746021, 3.485954], [3.496785, 0.002503, 6.945331], [3.485341, 1.745865, 8.697613], [5.218742, 0.002503, 8.69852], [5.218742, 1.746021, 6.960796], [3.496785, 3.498147, 0.005775], [3.481321, 5.220103, 1.749293], [5.218742, 3.482682, 1.749293], [5.218742, 5.220103, 0.005775], [3.481099, 3.48246, 3.485733], [3.481575, 5.220103, 5.223375], [5.218742, 3.482937, 5.223375], [5.218742, 5.220103, 3.486209], [3.481099, 3.48246, 6.961018], [3.481321, 5.220103, 8.697457], [5.218742, 3.482682, 8.697457], [5.218742, 5.220103, 6.960541], [3.496785, 6.942059, 0.005775], [3.485341, 8.694341, 1.749137], [5.218742, 6.957524, 1.749293], [5.218742, 8.695248, 0.005775], [3.481099, 6.957746, 3.485733], [3.481321, 8.694185, 5.223375], [5.218742, 6.957269, 5.223375], [5.218742, 8.694185, 3.485954], [3.481099, 6.957746, 6.961018], [3.485341, 8.694341, 8.697613], [5.218742, 6.957524, 8.697457], [5.218742, 8.694185, 6.960796], [6.94746, 0.002503, 0.005775], [6.952142, 1.745865, 1.749137], [8.680663, 0.002503, 1.761454], [8.680663, 1.758182, 0.005775], [6.940698, 0.002503, 3.501419], [6.956162, 1.746021, 5.223375], [8.693886, 0.002503, 5.223375], [8.69298, 1.745865, 3.489975], [6.940698, 0.002503, 6.945331], [6.952142, 1.745865, 8.697613], [8.680663, 0.002503, 8.685296], [8.69298, 1.745865, 6.956775], [6.940698, 3.498147, 0.005775], [6.956162, 5.220103, 1.749293], [8.69298, 3.486703, 1.749137], [8.693886, 5.220103, 0.005775], [6.956384, 3.48246, 3.485733], [6.955908, 5.220103, 5.223375], [8.692823, 3.482682, 5.223375], [8.692823, 5.220103, 3.485954], [6.956384, 3.48246, 6.961018], [6.956162, 5.220103, 8.697457], [8.69298, 3.486703, 8.697613], [8.692823, 5.220103, 6.960796], [6.940698, 6.942059, 0.005775], [6.952142, 8.694341, 1.749137], [8.69298, 6.953503, 1.749137], [8.680663, 8.682024, 0.005775], [6.956384, 6.957746, 3.485733], [6.956162, 8.694185, 5.223375], [8.692823, 6.957524, 5.223375], [8.69298, 8.694341, 3.489975], [6.956384, 6.957746, 6.961018], [6.952142, 8.694341, 8.697613], [8.69298, 6.953503, 8.697613], [8.69298, 8.694341, 6.956775]]}, "relaxed_by_dft_angstrom": {"symbols": ["W", "Ni", "Ni", "Ni", "Ni", "Ni", "Ni", "Ni", "Ni", "Ni", "Ni", "Ni", "Ni", "Ni", "Ni", "Ni", "Ni", "Ni", "Ni", "Ni", "Ni", "Ni", "Ni", "Ni", "Ni", "Ni", "Ni", "Ni", "Ni", "Ni", "Ni", "Ni", "Ni", "Ni", "Ni", "Ni", "Ni", "Ni", "Ni", "Ni", "Ni", "Ni", "Ni", "Ni", "Ni", "Ni", "Ni", "Ni", "Ni", "Ni", "Ni", "Ni", "Ni", "Ni", "Ni", "Ni", "Ni", "Ni", "Ni", "Ni", "Ni", "Ni", "Ni", "Ni", "Ni", "Ni", "Ni", "Ni", "Ni", "Ni", "Ni", "Ni", "Ni", "Ni", "Ni", "Ni", "Ni", "Ni", "Ni", "Ni", "Ni", "Ni", "Ni", "Ni", "Ni", "Ni", "Ni", "Ni", "Ni", "Ni", "Ni", "Ni", "Ni", "Ni", "Ni", "Ni", "Ni", "Ni", "Ni", "Ni", "Ni", "Ni", "Ni", "Ni", "Ni", "Ni", "Ni", "Ni"], "cell": [[10.4352, 0.0, 0.0], [0.0, 10.4352, 0.0], [0.0, 0.0, 10.4352]], "positions": [[0.001142, 0.002503, 0.005775], [0.001142, 1.763256, 1.766528], [1.761895, 0.002503, 1.766528], [1.761895, 1.763256, 0.005775], [0.001142, 0.002503, 3.496459], [0.001142, 1.744515, 5.223375], [1.743153, 0.002503, 5.223375], [1.743993, 1.745354, 3.488655], [0.001142, 0.002503, 6.950291], [0.001142, 1.763256, 8.680222], [1.761895, 0.002503, 8.680222], [1.743993, 1.745354, 6.958095], [0.001142, 3.493187, 0.005775], [0.001142, 5.220103, 1.747787], [1.743993, 3.485383, 1.748626], [1.743153, 5.220103, 0.005775], [0.001142, 3.500118, 3.50339], [0.001142, 5.220103, 5.223375], [1.743956, 3.48132, 5.223375], [1.743956, 5.220103, 3.484592], [0.001142, 3.500118, 6.94336], [0.001142, 5.220103, 8.698963], [1.743993, 3.485383, 8.698124], [1.743956, 5.220103, 6.962158], [0.001142, 6.947019, 0.005775], [0.001142, 8.67695, 1.766528], [1.743993, 6.954823, 1.748626], [1.761895, 8.67695, 0.005775], [0.001142, 6.940088, 3.50339], [0.001142, 8.695691, 5.223375], [1.743956, 6.958886, 5.223375], [1.743993, 8.694852, 3.488655], [0.001142, 6.940088, 6.94336], [0.001142, 8.67695, 8.680222], [1.743993, 6.954823, 8.698124], [1.743993, 8.694852, 6.958095], [3.491826, 0.002503, 0.005775], [3.484021, 1.745354, 1.748626], [5.218742, 0.002503, 1.747787], [5.218742, 1.744515, 0.005775], [3.498756, 0.002503, 3.50339], [3.479958, 1.745317, 5.223375], [5.218742, 0.002503, 5.223375], [5.218742, 1.745317, 3.484592], [3.498756, 0.002503, 6.94336], [3.484021, 1.745354, 8.698124], [5.218742, 0.002503, 8.698963], [5.218742, 1.745317, 6.962158], [3.498756, 3.500118, 0.005775], [3.479958, 5.220103, 1.748589], [5.218742, 3.48132, 1.748589], [5.218742, 5.220103, 0.005775], [3.481867, 3.483228, 3.4865], [3.481121, 5.220103, 5.223375], [5.218742, 3.482482, 5.223375], [5.218742, 5.220103, 3.485754], [3.481867, 3.483228, 6.96025], [3.479958, 5.220103, 8.698161], [5.218742, 3.48132, 8.698161], [5.218742, 5.220103, 6.960996], [3.498756, 6.940088, 0.005775], [3.484021, 8.694852, 1.748626], [5.218742, 6.958886, 1.748589], [5.218742, 8.695691, 0.005775], [3.481867, 6.956978, 3.4865], [3.479958, 8.694889, 5.223375], [5.218742, 6.957724, 5.223375], [5.218742, 8.694889, 3.484592], [3.481867, 6.956978, 6.96025], [3.484021, 8.694852, 8.698124], [5.218742, 6.958886, 8.698161], [5.218742, 8.694889, 6.962158], [6.945657, 0.002503, 0.005775], [6.953462, 1.745354, 1.748626], [8.675588, 0.002503, 1.766528], [8.675588, 1.763256, 0.005775], [6.938727, 0.002503, 3.50339], [6.957525, 1.745317, 5.223375], [8.69433, 0.002503, 5.223375], [8.693491, 1.745354, 3.488655], [6.938727, 0.002503, 6.94336], [6.953462, 1.745354, 8.698124], [8.675588, 0.002503, 8.680222], [8.693491, 1.745354, 6.958095], [6.938727, 3.500118, 0.005775], [6.957525, 5.220103, 1.748589], [8.693491, 3.485383, 1.748626], [8.69433, 5.220103, 0.005775], [6.955617, 3.483228, 3.4865], [6.956363, 5.220103, 5.223375], [8.693528, 3.48132, 5.223375], [8.693528, 5.220103, 3.484592], [6.955617, 3.483228, 6.96025], [6.957525, 5.220103, 8.698161], [8.693491, 3.485383, 8.698124], [8.693528, 5.220103, 6.962158], [6.938727, 6.940088, 0.005775], [6.953462, 8.694852, 1.748626], [8.693491, 6.954823, 1.748626], [8.675588, 8.67695, 0.005775], [6.955617, 6.956978, 3.4865], [6.957525, 8.694889, 5.223375], [8.693528, 6.958886, 5.223375], [8.693491, 8.694852, 3.488655], [6.955617, 6.956978, 6.96025], [6.953462, 8.694852, 8.698124], [8.693491, 6.954823, 8.698124], [8.693491, 8.694852, 6.958095]]}}, {"cell": "clean Σ5(210) tilt boundary", "dft_version": "0.2.0", "k_mesh": [5, 4, 2], "energy_eV": -514375.4687607335, "stress_GPa": [[2.1371, 0.0001, -0.1348], [0.0001, 3.2277, -0.0637], [-0.1348, -0.0637, -0.5934]], "total_site_moment_bohr_magnetons": 72.12, "start_made_by": "relaxation in the learned potential PET-OMat", "start_angstrom": {"symbols": ["Ni", "Ni", "Ni", "Ni", "Ni", "Ni", "Ni", "Ni", "Ni", "Ni", "Ni", "Ni", "Ni", "Ni", "Ni", "Ni", "Ni", "Ni", "Ni", "Ni", "Ni", "Ni", "Ni", "Ni", "Ni", "Ni", "Ni", "Ni", "Ni", "Ni", "Ni", "Ni", "Ni", "Ni", "Ni", "Ni", "Ni", "Ni", "Ni", "Ni", "Ni", "Ni", "Ni", "Ni", "Ni", "Ni", "Ni", "Ni", "Ni", "Ni", "Ni", "Ni", "Ni", "Ni", "Ni", "Ni", "Ni", "Ni", "Ni", "Ni", "Ni", "Ni", "Ni", "Ni", "Ni", "Ni", "Ni", "Ni", "Ni", "Ni", "Ni", "Ni", "Ni", "Ni", "Ni", "Ni", "Ni", "Ni", "Ni", "Ni", "Ni", "Ni", "Ni", "Ni", "Ni", "Ni", "Ni", "Ni"], "cell": [[6.9568, 0.0, 0.0], [0.0, 7.777939, -0.0], [-0.028987, 1.490772, 17.769768]], "positions": [[1.725689, 1.976491, 14.00694], [3.465594, 3.524766, 14.529342], [1.725414, 5.067471, 15.390601], [1.724205, 2.766764, 16.230009], [3.46329, 4.294978, 16.908952], [6.940482, 1.99427, 17.748361], [1.750888, 2.046204, 0.839851], [3.490792, 3.594479, 1.362253], [3.485547, 1.214253, 2.464736], [1.741833, 2.018969, 4.109696], [1.741341, 7.460923, 3.548519], [6.948535, 8.245686, 12.904457], [1.735941, 1.999016, 11.820674], [3.474649, 3.552001, 11.259497], [3.475516, 1.204352, 10.425096], [1.737266, 2.798121, 9.601908], [1.737673, 8.230225, 8.861344], [3.477462, 2.002513, 8.084547], [1.73902, 3.568457, 7.284646], [1.739609, 1.229714, 6.507849], [3.479215, 2.772849, 5.767285], [3.480165, 0.477648, 4.944097], [3.464889, 5.86546, 14.00694], [5.204794, 7.413736, 14.529342], [3.464614, 8.956441, 15.390601], [3.463405, 6.655733, 16.230009], [5.20249, 8.183947, 16.908952], [1.722882, 5.88324, 17.748361], [3.490088, 5.935173, 0.839851], [5.229992, 7.483448, 1.362253], [5.224747, 5.103223, 2.464736], [3.481033, 5.907939, 4.109696], [3.480541, 3.571954, 3.548519], [1.730935, 4.356716, 12.904457], [3.475141, 5.887986, 11.820674], [5.213849, 7.44097, 11.259497], [5.214716, 5.093322, 10.425096], [3.476466, 6.68709, 9.601908], [3.476873, 4.341256, 8.861344], [5.216662, 5.891482, 8.084547], [3.47822, 7.457426, 7.284646], [3.478809, 5.118683, 6.507849], [5.218415, 6.661819, 5.767285], [5.219365, 4.366617, 4.944097], [5.204089, 1.976491, 14.00694], [6.943994, 3.524766, 14.529342], [5.203814, 5.067471, 15.390601], [5.202605, 2.766764, 16.230009], [6.94169, 4.294978, 16.908952], [3.462082, 1.99427, 17.748361], [5.229288, 2.046204, 0.839851], [6.969192, 3.594479, 1.362253], [6.963947, 1.214253, 2.464736], [5.220233, 2.018969, 4.109696], [5.219741, 7.460923, 3.548519], [3.470135, 8.245686, 12.904457], [5.214341, 1.999016, 11.820674], [6.953049, 3.552001, 11.259497], [6.953916, 1.204352, 10.425096], [5.215666, 2.798121, 9.601908], [5.216073, 8.230225, 8.861344], [6.955862, 2.002513, 8.084547], [5.21742, 3.568457, 7.284646], [5.218009, 1.229714, 6.507849], [6.957615, 2.772849, 5.767285], [6.958565, 0.477648, 4.944097], [6.943289, 5.86546, 14.00694], [1.726394, 7.413736, 14.529342], [6.943014, 8.956441, 15.390601], [6.941805, 6.655733, 16.230009], [1.72409, 8.183947, 16.908952], [5.201282, 5.88324, 17.748361], [6.968488, 5.935173, 0.839851], [1.751592, 7.483448, 1.362253], [1.746347, 5.103223, 2.464736], [6.959433, 5.907939, 4.109696], [6.958941, 3.571954, 3.548519], [5.209335, 4.356716, 12.904457], [6.953541, 5.887986, 11.820674], [1.735449, 7.44097, 11.259497], [1.736316, 5.093322, 10.425096], [6.954866, 6.68709, 9.601908], [6.955273, 4.341256, 8.861344], [1.738262, 5.891482, 8.084547], [6.95662, 7.457426, 7.284646], [6.957209, 5.118683, 6.507849], [1.740015, 6.661819, 5.767285], [1.740965, 4.366617, 4.944097]]}, "relaxed_by_dft_angstrom": {"symbols": ["Ni", "Ni", "Ni", "Ni", "Ni", "Ni", "Ni", "Ni", "Ni", "Ni", "Ni", "Ni", "Ni", "Ni", "Ni", "Ni", "Ni", "Ni", "Ni", "Ni", "Ni", "Ni", "Ni", "Ni", "Ni", "Ni", "Ni", "Ni", "Ni", "Ni", "Ni", "Ni", "Ni", "Ni", "Ni", "Ni", "Ni", "Ni", "Ni", "Ni", "Ni", "Ni", "Ni", "Ni", "Ni", "Ni", "Ni", "Ni", "Ni", "Ni", "Ni", "Ni", "Ni", "Ni", "Ni", "Ni", "Ni", "Ni", "Ni", "Ni", "Ni", "Ni", "Ni", "Ni", "Ni", "Ni", "Ni", "Ni", "Ni", "Ni", "Ni", "Ni", "Ni", "Ni", "Ni", "Ni", "Ni", "Ni", "Ni", "Ni", "Ni", "Ni", "Ni", "Ni", "Ni", "Ni", "Ni", "Ni"], "cell": [[6.9568, 0.0, 0.0], [0.0, 7.777939, 0.0], [-0.028987, 1.490772, 17.769768]], "positions": [[1.725985, 1.972552, 14.000252], [3.465675, 3.532944, 14.53777], [1.725301, 5.07047, 15.395501], [1.724402, 2.764962, 16.223142], [3.463093, 4.296779, 16.915819], [6.940594, 1.991271, 17.74346], [1.750807, 2.038026, 0.831423], [3.490496, 3.598417, 1.368941], [3.485881, 1.221099, 2.466996], [1.742325, 2.009432, 4.12137], [1.741879, 7.462393, 3.549347], [6.948201, 8.238841, 12.902197], [1.735403, 1.997546, 11.819846], [3.474157, 3.561537, 11.247823], [3.475233, 1.210341, 10.416541], [1.736974, 2.797215, 9.600503], [1.737571, 8.229402, 8.856808], [3.477402, 2.004237, 8.085435], [1.739079, 3.566733, 7.283758], [1.739711, 1.230537, 6.512385], [3.479508, 2.773755, 5.76869], [3.480449, 0.471659, 4.952652], [3.465185, 5.861522, 14.000252], [5.204875, 7.421913, 14.53777], [3.464501, 8.95944, 15.395501], [3.463602, 6.653932, 16.223142], [5.202293, 8.185749, 16.915819], [1.722994, 5.880241, 17.74346], [3.490007, 5.926995, 0.831423], [5.229696, 7.487387, 1.368941], [5.225081, 5.110068, 2.466996], [3.481525, 5.898402, 4.12137], [3.481079, 3.573424, 3.549347], [1.730601, 4.349871, 12.902197], [3.474603, 5.886515, 11.819846], [5.213357, 7.450507, 11.247823], [5.214433, 5.09931, 10.416541], [3.476174, 6.686184, 9.600503], [3.476771, 4.340433, 8.856808], [5.216602, 5.893207, 8.085435], [3.478279, 7.455702, 7.283758], [3.478911, 5.119506, 6.512385], [5.218708, 6.662724, 5.76869], [5.219649, 4.360629, 4.952652], [5.204385, 1.972552, 14.000252], [6.944075, 3.532944, 14.53777], [5.203701, 5.07047, 15.395501], [5.202802, 2.764962, 16.223142], [6.941493, 4.296779, 16.915819], [3.462194, 1.991271, 17.74346], [5.229207, 2.038026, 0.831423], [6.968896, 3.598417, 1.368941], [6.964281, 1.221099, 2.466996], [5.220725, 2.009432, 4.12137], [5.220279, 7.462393, 3.549347], [3.469801, 8.238841, 12.902197], [5.213803, 1.997546, 11.819846], [6.952557, 3.561537, 11.247823], [6.953633, 1.210341, 10.416541], [5.215374, 2.797215, 9.600503], [5.215971, 8.229402, 8.856808], [6.955802, 2.004237, 8.085435], [5.217479, 3.566733, 7.283758], [5.218111, 1.230537, 6.512385], [6.957908, 2.773755, 5.76869], [6.958849, 0.471659, 4.952652], [6.943585, 5.861522, 14.000252], [1.726475, 7.421913, 14.53777], [6.942901, 8.95944, 15.395501], [6.942002, 6.653932, 16.223142], [1.723893, 8.185749, 16.915819], [5.201394, 5.880241, 17.74346], [6.968407, 5.926995, 0.831423], [1.751296, 7.487387, 1.368941], [1.746681, 5.110068, 2.466996], [6.959925, 5.898402, 4.12137], [6.959479, 3.573424, 3.549347], [5.209001, 4.349871, 12.902197], [6.953003, 5.886515, 11.819846], [1.734957, 7.450507, 11.247823], [1.736033, 5.09931, 10.416541], [6.954574, 6.686184, 9.600503], [6.955171, 4.340433, 8.856808], [1.738202, 5.893207, 8.085435], [6.956679, 7.455702, 7.283758], [6.957311, 5.119506, 6.512385], [1.740308, 6.662724, 5.76869], [1.741249, 4.360629, 4.952652]]}}, {"cell": "Σ5(210) tilt boundary with one W", "site": "in place of one Ni, 0.0 Å from site 3, 12 neighbours at 2.55–2.63 Å and the next at 3.43", "energy_from_the_grain_eV": -0.277, "dft_version": "0.2.0", "k_mesh": [5, 4, 2], "energy_eV": -518927.3395532664, "stress_GPa": [[1.5184, 0.0006, -0.1377], [0.0006, 2.799, -0.0686], [-0.1377, -0.0686, -1.3765]], "total_site_moment_bohr_magnetons": 68.38, "start_made_by": "relaxation in the learned potential PET-OMat", "start_angstrom": {"symbols": ["Ni", "Ni", "Ni", "Ni", "Ni", "Ni", "Ni", "Ni", "Ni", "Ni", "Ni", "Ni", "Ni", "Ni", "Ni", "Ni", "Ni", "Ni", "Ni", "Ni", "Ni", "Ni", "Ni", "Ni", "Ni", "Ni", "Ni", "Ni", "Ni", "Ni", "Ni", "Ni", "Ni", "Ni", "Ni", "Ni", "Ni", "Ni", "Ni", "Ni", "Ni", "Ni", "Ni", "Ni", "Ni", "Ni", "Ni", "Ni", "Ni", "Ni", "Ni", "Ni", "Ni", "Ni", "Ni", "W", "Ni", "Ni", "Ni", "Ni", "Ni", "Ni", "Ni", "Ni", "Ni", "Ni", "Ni", "Ni", "Ni", "Ni", "Ni", "Ni", "Ni", "Ni", "Ni", "Ni", "Ni", "Ni", "Ni", "Ni", "Ni", "Ni", "Ni", "Ni", "Ni", "Ni", "Ni", "Ni"], "cell": [[6.9568, 0.0, 0.0], [0.0, 7.777939, 0.0], [-0.028987, 1.490772, 17.769768]], "positions": [[1.714223, 1.990856, 14.020725], [3.465856, 3.526751, 14.544288], [1.729062, 5.077857, 15.408312], [1.727347, 2.770041, 16.240711], [3.463838, 4.299282, 16.92484], [6.941378, 1.999272, 17.759122], [1.749861, 2.046131, 0.848598], [3.490409, 3.605904, 1.375631], [3.484885, 1.225531, 2.481968], [1.740294, 2.009779, 4.123893], [1.741643, 7.46077, 3.557738], [6.948486, 8.254849, 12.908967], [1.723008, 2.006168, 11.811777], [3.473914, 3.546401, 11.254286], [3.474617, 1.197551, 10.408407], [1.738745, 2.791968, 9.595756], [1.73664, 8.224295, 8.846387], [3.477286, 2.005022, 8.068916], [1.738407, 3.562808, 7.281842], [1.738681, 1.229512, 6.508339], [3.479251, 2.774612, 5.764215], [3.47983, 0.471795, 4.955494], [3.465527, 5.884883, 14.015322], [5.216614, 7.431957, 14.555868], [3.465016, 8.955393, 15.415104], [3.464335, 6.655011, 16.245323], [5.202558, 8.19055, 16.938682], [1.727631, 5.885301, 17.759227], [3.49061, 5.938136, 0.848471], [5.231185, 7.497055, 1.382391], [5.223777, 5.111353, 2.476931], [3.481245, 5.897803, 4.12638], [3.480059, 3.572898, 3.553877], [1.734835, 4.353119, 12.907524], [3.474038, 5.901619, 11.816815], [5.221872, 7.451446, 11.245859], [5.209895, 5.097738, 10.41465], [3.475685, 6.67635, 9.590061], [3.476542, 4.331262, 8.858479], [5.212253, 5.88623, 8.080679], [3.47791, 7.455736, 7.281553], [3.478672, 5.117049, 6.515147], [5.218248, 6.660341, 5.770936], [5.219739, 4.36073, 4.954835], [5.217753, 1.992147, 14.02133], [6.944966, 3.564276, 14.559552], [5.201003, 5.077377, 15.40826], [5.201386, 2.770096, 16.24129], [6.942227, 4.300587, 16.928985], [3.462857, 2.006838, 17.772243], [5.230843, 2.04622, 0.849114], [6.969361, 3.608996, 1.376152], [6.96483, 1.223316, 2.476875], [5.221751, 2.009849, 4.123329], [5.218612, 7.461339, 3.557749], [3.469328, 8.251617, 12.9097], [5.224944, 2.006296, 11.812205], [6.952315, 3.584894, 11.236101], [6.95301, 1.207352, 10.399745], [5.212699, 2.792162, 9.596194], [5.216124, 8.224032, 8.846789], [6.955385, 2.000955, 8.081419], [5.217507, 3.562923, 7.282013], [5.218501, 1.229317, 6.508222], [6.957444, 2.772723, 5.769086], [6.958495, 0.470469, 4.95465], [6.943792, 5.875293, 14.010824], [1.716385, 7.431862, 14.55531], [6.943585, 8.966683, 15.425603], [6.942527, 6.649328, 16.256998], [1.725007, 8.1904, 16.938484], [5.198144, 5.884938, 17.759322], [6.968508, 5.935487, 0.84905], [1.750365, 7.496714, 1.382125], [1.747489, 5.112043, 2.477474], [6.959234, 5.898267, 4.124109], [6.958654, 3.572878, 3.55355], [5.204773, 4.352828, 12.90782], [6.952433, 5.890823, 11.820239], [1.725444, 7.451138, 11.244994], [1.740137, 5.096969, 10.414816], [6.954027, 6.670157, 9.579783], [6.955038, 4.334293, 8.854894], [1.741871, 5.88607, 8.080755], [6.956323, 7.452819, 7.28102], [6.956895, 5.117123, 6.513428], [1.74006, 6.660342, 5.771021], [1.740285, 4.361002, 4.954901]]}, "relaxed_by_dft_angstrom": {"symbols": ["Ni", "Ni", "Ni", "Ni", "Ni", "Ni", "Ni", "Ni", "Ni", "Ni", "Ni", "Ni", "Ni", "Ni", "Ni", "Ni", "Ni", "Ni", "Ni", "Ni", "Ni", "Ni", "Ni", "Ni", "Ni", "Ni", "Ni", "Ni", "Ni", "Ni", "Ni", "Ni", "Ni", "Ni", "Ni", "Ni", "Ni", "Ni", "Ni", "Ni", "Ni", "Ni", "Ni", "Ni", "Ni", "Ni", "Ni", "Ni", "Ni", "Ni", "Ni", "Ni", "Ni", "Ni", "Ni", "W", "Ni", "Ni", "Ni", "Ni", "Ni", "Ni", "Ni", "Ni", "Ni", "Ni", "Ni", "Ni", "Ni", "Ni", "Ni", "Ni", "Ni", "Ni", "Ni", "Ni", "Ni", "Ni", "Ni", "Ni", "Ni", "Ni", "Ni", "Ni", "Ni", "Ni", "Ni", "Ni"], "cell": [[6.9568, 0.0, 0.0], [0.0, 7.777939, 0.0], [-0.028987, 1.490772, 17.769768]], "positions": [[1.698921, 1.987944, 14.025823], [3.465868, 3.513997, 14.536728], [1.730557, 5.076612, 15.405729], [1.726918, 2.771292, 16.241679], [3.463351, 4.299518, 16.921058], [6.940777, 2.000369, 17.761814], [1.750183, 2.045254, 0.850785], [3.490697, 3.602612, 1.375214], [3.485817, 1.225665, 2.480481], [1.740537, 2.014306, 4.122203], [1.741386, 7.465545, 3.558474], [6.948231, 8.245994, 12.909093], [1.708336, 2.004573, 11.810233], [3.474073, 3.534737, 11.260763], [3.474997, 1.203897, 10.403444], [1.74, 2.792781, 9.597474], [1.737343, 8.228012, 8.844999], [3.477163, 2.008627, 8.063532], [1.738276, 3.565682, 7.281457], [1.738839, 1.231584, 6.508095], [3.4793, 2.777543, 5.763276], [3.480211, 0.475111, 4.953351], [3.465106, 5.882045, 14.015052], [5.215866, 7.421617, 14.569818], [3.46479, 8.962538, 15.421959], [3.463724, 6.655136, 16.245418], [5.202129, 8.192612, 16.939092], [1.727402, 5.884329, 17.758416], [3.490128, 5.937335, 0.8512], [5.231466, 7.493463, 1.382935], [5.22354, 5.111113, 2.475949], [3.481311, 5.902045, 4.123559], [3.480898, 3.577133, 3.554298], [1.727075, 4.348727, 12.908043], [3.474653, 5.898909, 11.817496], [5.223031, 7.442498, 11.230507], [5.208107, 5.095792, 10.417491], [3.476036, 6.677462, 9.591434], [3.476458, 4.333211, 8.860805], [5.211929, 5.888069, 8.082356], [3.477975, 7.457786, 7.280281], [3.478623, 5.119669, 6.514459], [5.218605, 6.662652, 5.7707], [5.219902, 4.36509, 4.953251], [5.232218, 1.988573, 14.025991], [6.944464, 3.564286, 14.564014], [5.198901, 5.076511, 15.405597], [5.200696, 2.771314, 16.241777], [6.941729, 4.301998, 16.927546], [3.462315, 2.007486, 17.7784], [5.230105, 2.045254, 0.850696], [6.969033, 3.60433, 1.376583], [6.964272, 1.225536, 2.475779], [5.222169, 2.014333, 4.122253], [5.22029, 7.465533, 3.558429], [3.469864, 8.270342, 12.911033], [5.240163, 2.003879, 11.810422], [6.95221, 3.58389, 11.229552], [6.953279, 1.20184, 10.394738], [5.211768, 2.792745, 9.597563], [5.215651, 8.228029, 8.845048], [6.955536, 2.004015, 8.0807], [5.217741, 3.565655, 7.281469], [5.218448, 1.231567, 6.508136], [6.957655, 2.776871, 5.769654], [6.958566, 0.475231, 4.955009], [6.943929, 5.870092, 14.012224], [1.715983, 7.421893, 14.569497], [6.943259, 8.960583, 15.431957], [6.9423, 6.647184, 16.261122], [1.724574, 8.192668, 16.939067], [5.197377, 5.884336, 17.758374], [6.968593, 5.932369, 0.848138], [1.749909, 7.49351, 1.382961], [1.748151, 5.111057, 2.475932], [6.959749, 5.902723, 4.12156], [6.959277, 3.577377, 3.553943], [5.212675, 4.348847, 12.907852], [6.952759, 5.886357, 11.81909], [1.724915, 7.442382, 11.230132], [1.741913, 5.095733, 10.417589], [6.954215, 6.668437, 9.576286], [6.954892, 4.336497, 8.855486], [1.742292, 5.888073, 8.082428], [6.956403, 7.453698, 7.281321], [6.957056, 5.118724, 6.512337], [1.739844, 6.662652, 5.770715], [1.740553, 4.365051, 4.953221]]}}, {"cell": "Σ5(210) tilt boundary with one W", "site": "in place of one Ni, 0.2 Å from site 2, 11 neighbours at 2.43–2.67 Å and the next at 3.06", "energy_from_the_grain_eV": -0.205, "dft_version": "0.2.0", "k_mesh": [5, 4, 2], "energy_eV": -518927.2733786376, "stress_GPa": [[1.3218, 0.0002, -0.1362], [0.0002, 2.3768, -0.3096], [-0.1362, -0.3096, -0.9044]], "total_site_moment_bohr_magnetons": 68.32, "start_made_by": "relaxation in the learned potential PET-OMat", "start_angstrom": {"symbols": ["Ni", "Ni", "Ni", "Ni", "Ni", "Ni", "Ni", "Ni", "Ni", "Ni", "Ni", "Ni", "Ni", "Ni", "Ni", "Ni", "Ni", "Ni", "Ni", "Ni", "Ni", "Ni", "Ni", "Ni", "Ni", "Ni", "Ni", "Ni", "Ni", "Ni", "Ni", "W", "Ni", "Ni", "Ni", "Ni", "Ni", "Ni", "Ni", "Ni", "Ni", "Ni", "Ni", "Ni", "Ni", "Ni", "Ni", "Ni", "Ni", "Ni", "Ni", "Ni", "Ni", "Ni", "Ni", "Ni", "Ni", "Ni", "Ni", "Ni", "Ni", "Ni", "Ni", "Ni", "Ni", "Ni", "Ni", "Ni", "Ni", "Ni", "Ni", "Ni", "Ni", "Ni", "Ni", "Ni", "Ni", "Ni", "Ni", "Ni", "Ni", "Ni", "Ni", "Ni", "Ni", "Ni", "Ni", "Ni"], "cell": [[6.9568, 0.0, 0.0], [0.0, 7.777939, 0.0], [-0.028987, 1.490772, 17.769768]], "positions": [[1.725085, 1.954565, 14.006456], [3.465525, 3.518146, 14.535128], [1.727349, 5.05488, 15.398338], [1.727951, 2.748085, 16.222563], [3.463294, 4.280896, 16.916178], [6.940813, 1.983774, 17.739417], [1.77007, 2.018735, 0.822598], [3.490202, 3.581539, 1.375673], [3.485706, 1.149457, 2.469035], [1.728259, 2.021573, 4.148528], [1.673368, 7.501858, 3.547987], [6.948294, 8.23757, 12.910591], [1.733271, 2.011152, 11.828768], [3.474503, 3.572814, 11.264214], [3.475371, 1.22419, 10.429035], [1.737109, 2.816254, 9.612099], [1.741369, 8.246802, 8.876271], [3.477494, 2.027556, 8.103809], [1.742554, 3.591325, 7.295325], [1.750031, 1.252273, 6.539293], [3.479603, 2.80005, 5.793228], [3.480408, 0.492518, 4.953593], [3.46447, 5.850413, 14.008019], [5.205556, 7.40596, 14.539346], [3.464573, 8.940533, 15.397422], [3.463694, 6.638435, 16.234857], [5.196708, 8.168021, 16.91762], [1.725704, 5.863898, 17.746493], [3.489079, 5.914702, 0.89999], [5.245633, 7.471433, 1.366455], [5.280464, 5.099058, 2.460048], [3.481195, 5.933984, 3.979738], [3.480327, 3.527395, 3.552436], [1.729488, 4.350769, 12.908634], [3.474854, 5.897686, 11.829886], [5.213607, 7.462074, 11.259417], [5.214165, 5.114802, 10.423898], [3.476001, 6.699186, 9.611702], [3.476816, 4.358023, 8.873467], [5.211508, 5.913238, 8.089263], [3.47812, 7.479205, 7.298357], [3.478907, 5.153715, 6.484006], [5.215312, 6.687517, 5.774022], [5.217446, 4.372261, 4.954571], [5.204783, 1.955157, 14.006344], [6.944347, 3.516105, 14.535691], [5.201455, 5.054982, 15.397783], [5.199443, 2.748069, 16.222621], [6.941438, 4.281184, 16.907796], [3.462172, 1.965086, 17.744375], [5.209664, 2.018964, 0.822529], [6.968389, 3.55598, 1.357425], [6.96447, 1.2809, 2.444974], [5.233981, 2.02193, 4.147592], [5.288988, 7.501696, 3.547515], [3.469642, 8.239701, 12.909962], [5.215959, 2.010443, 11.828629], [6.95253, 3.575734, 11.253658], [6.954038, 1.223922, 10.427415], [5.215362, 2.816254, 9.612137], [5.212269, 8.246708, 8.876318], [6.955873, 2.024643, 8.101367], [5.214157, 3.591469, 7.295447], [5.207767, 1.252363, 6.539305], [6.95766, 2.783167, 5.794337], [6.958587, 0.498625, 5.009405], [6.943576, 5.843472, 14.006367], [1.725685, 7.406065, 14.540233], [6.942738, 8.943793, 15.401743], [6.942109, 6.636949, 16.221138], [1.729693, 8.167986, 16.91804], [5.198652, 5.864163, 17.746592], [6.96795, 5.906201, 0.797885], [1.73455, 7.470923, 1.367097], [1.690881, 5.097907, 2.460062], [6.960156, 5.900947, 4.156892], [6.958992, 3.570744, 3.554722], [5.210083, 4.350875, 12.908857], [6.952848, 5.898394, 11.828496], [1.734974, 7.462099, 11.259898], [1.736925, 5.11468, 10.424252], [6.954765, 6.700367, 9.61194], [6.955369, 4.36025, 8.864682], [1.743298, 5.913054, 8.088981], [6.956587, 7.481666, 7.317668], [6.957366, 5.139669, 6.527489], [1.74382, 6.6872, 5.773564], [1.742965, 4.371557, 4.95486]]}, "relaxed_by_dft_angstrom": {"symbols": ["Ni", "Ni", "Ni", "Ni", "Ni", "Ni", "Ni", "Ni", "Ni", "Ni", "Ni", "Ni", "Ni", "Ni", "Ni", "Ni", "Ni", "Ni", "Ni", "Ni", "Ni", "Ni", "Ni", "Ni", "Ni", "Ni", "Ni", "Ni", "Ni", "Ni", "Ni", "W", "Ni", "Ni", "Ni", "Ni", "Ni", "Ni", "Ni", "Ni", "Ni", "Ni", "Ni", "Ni", "Ni", "Ni", "Ni", "Ni", "Ni", "Ni", "Ni", "Ni", "Ni", "Ni", "Ni", "Ni", "Ni", "Ni", "Ni", "Ni", "Ni", "Ni", "Ni", "Ni", "Ni", "Ni", "Ni", "Ni", "Ni", "Ni", "Ni", "Ni", "Ni", "Ni", "Ni", "Ni", "Ni", "Ni", "Ni", "Ni", "Ni", "Ni", "Ni", "Ni", "Ni", "Ni", "Ni", "Ni"], "cell": [[6.9568, 0.0, 0.0], [0.0, 7.777939, 0.0], [-0.028987, 1.490772, 17.769768]], "positions": [[1.724471, 1.958184, 14.007693], [3.4656, 3.519564, 14.53523], [1.726703, 5.054701, 15.396763], [1.725868, 2.746776, 16.225229], [3.462869, 4.279114, 16.916484], [6.940625, 1.978141, 17.747862], [1.767026, 2.014221, 0.82472], [3.490603, 3.568803, 1.378943], [3.486206, 1.155045, 2.464245], [1.723555, 2.035537, 4.147802], [1.664741, 7.523917, 3.558637], [6.948054, 8.237205, 12.912405], [1.733323, 2.006256, 11.82892], [3.47411, 3.568662, 11.262609], [3.475269, 1.219308, 10.429206], [1.737234, 2.813697, 9.611196], [1.739622, 8.244976, 8.874564], [3.477411, 2.025422, 8.103441], [1.742083, 3.592743, 7.294753], [1.750813, 1.253274, 6.535241], [3.479415, 2.804301, 5.793257], [3.480491, 0.507138, 4.95515], [3.465115, 5.8526, 14.008668], [5.205239, 7.408346, 14.542015], [3.464326, 8.941296, 15.398189], [3.463285, 6.637393, 16.236276], [5.196564, 8.166586, 16.921706], [1.723731, 5.858168, 17.747526], [3.489595, 5.906248, 0.891053], [5.238657, 7.464059, 1.376056], [5.28727, 5.087482, 2.440161], [3.482103, 5.95501, 3.946771], [3.480663, 3.528506, 3.556268], [1.730351, 4.350538, 12.907807], [3.47461, 5.893379, 11.829243], [5.213709, 7.457496, 11.26007], [5.214603, 5.110829, 10.423805], [3.476204, 6.697046, 9.611001], [3.476757, 4.356225, 8.877074], [5.212682, 5.910598, 8.087556], [3.478265, 7.479029, 7.298756], [3.479153, 5.151971, 6.489739], [5.21837, 6.690303, 5.775945], [5.21688, 4.377845, 4.955903], [5.205716, 1.958081, 14.007724], [6.943979, 3.519066, 14.534161], [5.202023, 5.054651, 15.396796], [5.201009, 2.746747, 16.225198], [6.941445, 4.27684, 16.907701], [3.461936, 1.965199, 17.745232], [5.212704, 2.014216, 0.824168], [6.968222, 3.54804, 1.359476], [6.96427, 1.274, 2.438343], [5.238952, 2.03569, 4.147298], [5.297785, 7.524083, 3.558279], [3.469693, 8.239016, 12.910436], [5.215988, 2.006398, 11.828947], [6.952631, 3.570985, 11.255308], [6.953621, 1.22162, 10.427455], [5.215169, 2.813721, 9.611182], [5.213887, 8.245018, 8.874537], [6.955796, 2.022503, 8.097587], [5.214522, 3.592683, 7.294725], [5.206992, 1.253316, 6.535121], [6.95789, 2.787355, 5.795092], [6.958798, 0.508492, 5.018165], [6.943443, 5.848279, 14.00777], [1.725852, 7.408357, 14.541997], [6.942816, 8.944206, 15.405266], [6.941887, 6.635863, 16.224988], [1.729306, 8.166529, 16.921985], [5.200189, 5.858384, 17.747193], [6.968154, 5.904622, 0.801638], [1.742151, 7.463698, 1.376656], [1.684033, 5.086632, 2.439835], [6.959925, 5.907689, 4.145227], [6.959808, 3.581331, 3.558025], [5.209138, 4.350534, 12.907762], [6.9531, 5.895261, 11.828609], [1.7346, 7.457492, 11.260013], [1.735943, 5.110835, 10.423744], [6.954541, 6.697996, 9.611671], [6.955196, 4.35787, 8.866701], [1.742195, 5.910621, 8.087463], [6.956664, 7.480914, 7.320962], [6.957287, 5.139467, 6.523575], [1.740753, 6.690224, 5.775822], [1.743974, 4.377907, 4.956085]]}}, {"cell": "Σ5(210) tilt boundary with one W", "site": "in place of one Ni, 0.2 Å from site 2, 11 neighbours at 2.43–2.67 Å and the next at 3.04", "energy_from_the_grain_eV": -0.173, "dft_version": "0.2.0", "k_mesh": [5, 4, 2], "energy_eV": -518927.24141581263, "stress_GPa": [[1.2572, 0.0007, -0.1357], [0.0007, 2.417, 0.2319], [-0.1357, 0.2319, -0.8748]], "total_site_moment_bohr_magnetons": 68.43, "start_made_by": "relaxation in the learned potential PET-OMat", "start_angstrom": {"symbols": ["Ni", "W", "Ni", "Ni", "Ni", "Ni", "Ni", "Ni", "Ni", "Ni", "Ni", "Ni", "Ni", "Ni", "Ni", "Ni", "Ni", "Ni", "Ni", "Ni", "Ni", "Ni", "Ni", "Ni", "Ni", "Ni", "Ni", "Ni", "Ni", "Ni", "Ni", "Ni", "Ni", "Ni", "Ni", "Ni", "Ni", "Ni", "Ni", "Ni", "Ni", "Ni", "Ni", "Ni", "Ni", "Ni", "Ni", "Ni", "Ni", "Ni", "Ni", "Ni", "Ni", "Ni", "Ni", "Ni", "Ni", "Ni", "Ni", "Ni", "Ni", "Ni", "Ni", "Ni", "Ni", "Ni", "Ni", "Ni", "Ni", "Ni", "Ni", "Ni", "Ni", "Ni", "Ni", "Ni", "Ni", "Ni", "Ni", "Ni", "Ni", "Ni", "Ni", "Ni", "Ni", "Ni", "Ni", "Ni"], "cell": [[6.9568, 0.0, 0.0], [0.0, 7.777939, 0.0], [-0.028987, 1.490772, 17.769768]], "positions": [[1.657644, 1.925534, 14.00058], [3.465951, 3.493107, 14.38853], [1.728831, 5.052878, 15.396782], [1.726947, 2.737785, 16.226351], [3.464106, 4.260789, 16.894151], [6.941292, 1.965937, 17.777988], [1.75661, 2.018201, 0.825917], [3.491107, 3.577734, 1.38225], [3.485565, 1.22353, 2.47567], [1.740937, 2.022073, 4.126227], [1.741206, 7.474938, 3.56293], [6.948265, 8.182648, 12.882875], [1.718407, 2.019359, 11.821092], [3.473338, 3.578677, 11.322025], [3.47484, 1.238979, 10.419519], [1.745725, 2.818796, 9.60526], [1.739183, 8.250798, 8.857003], [3.47699, 2.024435, 8.087409], [1.739959, 3.584726, 7.289703], [1.738577, 1.248361, 6.516603], [3.479138, 2.79012, 5.773471], [3.479907, 0.48666, 4.96049], [3.465293, 5.901217, 14.00389], [5.218251, 7.404235, 14.565127], [3.46512, 8.936522, 15.396346], [3.464389, 6.622517, 16.247943], [5.189445, 8.160284, 16.942652], [1.725088, 5.853052, 17.75385], [3.490378, 5.902838, 0.850463], [5.223904, 7.47053, 1.386807], [5.226612, 5.103984, 2.479269], [3.481039, 5.910447, 4.127434], [3.480111, 3.584774, 3.560906], [1.675577, 4.366297, 12.89488], [3.474308, 5.914295, 11.827321], [5.197572, 7.474704, 11.238812], [5.209461, 5.119408, 10.420563], [3.475603, 6.70666, 9.601582], [3.47627, 4.359464, 8.867268], [5.213997, 5.911103, 8.089335], [3.477655, 7.473651, 7.287235], [3.478375, 5.136388, 6.516686], [5.218851, 6.677514, 5.776546], [5.220155, 4.374991, 4.960703], [5.274698, 1.925536, 14.000368], [6.945046, 3.527446, 14.572033], [5.201358, 5.053005, 15.396512], [5.202374, 2.737917, 16.226482], [6.942226, 4.275001, 16.929403], [3.463136, 1.967939, 17.752397], [5.224547, 2.017951, 0.826364], [6.969453, 3.5757, 1.379727], [6.964271, 1.222074, 2.475268], [5.221068, 2.022192, 4.126043], [5.218983, 7.47508, 3.56297], [3.469747, 8.308101, 12.905559], [5.22932, 2.018773, 11.820736], [6.951872, 3.585878, 11.214859], [6.953457, 1.223988, 10.413243], [5.205661, 2.818703, 9.605109], [5.213517, 8.250585, 8.856876], [6.955401, 2.024708, 8.092], [5.215651, 3.584906, 7.289789], [5.21821, 1.248178, 6.516702], [6.957155, 2.789355, 5.776433], [6.958285, 0.486638, 4.959544], [6.944443, 5.86274, 14.006106], [1.713744, 7.404578, 14.566027], [6.943215, 8.927369, 15.456468], [6.942888, 6.641733, 16.248865], [1.73825, 8.160303, 16.942889], [5.201108, 5.853437, 17.75395], [6.969131, 5.908131, 0.84702], [1.7583, 7.470892, 1.386772], [1.744878, 5.103698, 2.479457], [6.959326, 5.911249, 4.126273], [6.958773, 3.585936, 3.559957], [5.263458, 4.366246, 12.895537], [6.951853, 5.929259, 11.809464], [1.750274, 7.474619, 11.239406], [1.740285, 5.119512, 10.420909], [6.95427, 6.704738, 9.59623], [6.954801, 4.360917, 8.857006], [1.739871, 5.910985, 8.089377], [6.956254, 7.474782, 7.287596], [6.956855, 5.136158, 6.518397], [1.739023, 6.677526, 5.776494], [1.739817, 4.374953, 4.960829]]}, "relaxed_by_dft_angstrom": {"symbols": ["Ni", "W", "Ni", "Ni", "Ni", "Ni", "Ni", "Ni", "Ni", "Ni", "Ni", "Ni", "Ni", "Ni", "Ni", "Ni", "Ni", "Ni", "Ni", "Ni", "Ni", "Ni", "Ni", "Ni", "Ni", "Ni", "Ni", "Ni", "Ni", "Ni", "Ni", "Ni", "Ni", "Ni", "Ni", "Ni", "Ni", "Ni", "Ni", "Ni", "Ni", "Ni", "Ni", "Ni", "Ni", "Ni", "Ni", "Ni", "Ni", "Ni", "Ni", "Ni", "Ni", "Ni", "Ni", "Ni", "Ni", "Ni", "Ni", "Ni", "Ni", "Ni", "Ni", "Ni", "Ni", "Ni", "Ni", "Ni", "Ni", "Ni", "Ni", "Ni", "Ni", "Ni", "Ni", "Ni", "Ni", "Ni", "Ni", "Ni", "Ni", "Ni", "Ni", "Ni", "Ni", "Ni", "Ni", "Ni"], "cell": [[6.9568, 0.0, 0.0], [0.0, 7.777939, 0.0], [-0.028987, 1.490772, 17.769768]], "positions": [[1.64538, 1.904929, 14.014007], [3.466547, 3.474077, 14.347867], [1.72914, 5.050376, 15.397179], [1.725599, 2.735801, 16.230244], [3.463594, 4.262605, 16.894469], [6.940842, 1.968169, 17.781601], [1.754827, 2.019862, 0.826139], [3.490704, 3.574513, 1.380735], [3.485797, 1.2203, 2.474259], [1.741465, 2.020952, 4.126344], [1.74212, 7.472613, 3.561358], [6.948236, 8.194193, 12.87705], [1.727988, 2.028576, 11.833367], [3.473631, 3.588962, 11.312435], [3.474873, 1.240186, 10.420872], [1.744607, 2.82154, 9.610941], [1.738022, 8.252831, 8.859891], [3.477061, 2.026056, 8.090796], [1.739552, 3.584432, 7.292518], [1.738829, 1.247329, 6.517627], [3.479228, 2.789582, 5.774795], [3.480196, 0.485757, 4.960082], [3.465175, 5.903515, 14.00899], [5.223492, 7.392657, 14.564253], [3.464773, 8.924406, 15.397797], [3.463739, 6.619774, 16.249831], [5.188257, 8.159797, 16.937785], [1.724019, 5.853035, 17.75426], [3.490201, 5.905016, 0.852391], [5.227116, 7.468796, 1.384587], [5.22734, 5.099941, 2.477309], [3.481256, 5.907523, 4.125169], [3.480916, 3.580276, 3.558647], [1.667391, 4.384166, 12.874297], [3.474595, 5.928187, 11.831819], [5.19903, 7.480576, 11.24204], [5.211921, 5.12679, 10.421425], [3.475846, 6.708618, 9.602887], [3.476398, 4.361781, 8.868138], [5.214583, 5.912703, 8.08855], [3.47801, 7.474307, 7.287853], [3.478626, 5.135875, 6.517113], [5.218588, 6.67737, 5.775256], [5.219808, 4.373837, 4.960325], [5.285935, 1.904637, 14.013627], [6.944295, 3.523705, 14.559409], [5.200379, 5.050474, 15.397144], [5.202156, 2.735699, 16.230249], [6.941746, 4.275322, 16.92267], [3.462402, 1.968142, 17.756099], [5.225676, 2.019921, 0.826164], [6.969226, 3.573988, 1.376424], [6.964071, 1.217785, 2.47416], [5.221133, 2.020951, 4.126323], [5.219543, 7.47252, 3.561309], [3.470136, 8.308057, 12.903164], [5.220846, 2.028242, 11.832745], [6.952251, 3.589149, 11.218759], [6.953534, 1.230375, 10.424401], [5.207145, 2.82149, 9.610681], [5.214947, 8.25289, 8.859841], [6.955531, 2.024932, 8.096254], [5.216387, 3.584456, 7.292487], [5.218421, 1.247359, 6.51761], [6.957627, 2.789247, 5.777065], [6.958576, 0.485993, 4.958761], [6.944056, 5.853779, 14.010854], [1.707865, 7.392746, 14.564607], [6.943155, 8.922545, 15.466955], [6.942243, 6.640306, 16.251421], [1.738446, 8.159831, 16.937825], [5.200931, 5.853048, 17.754264], [6.968582, 5.908353, 0.84318], [1.754462, 7.468715, 1.384634], [1.74427, 5.099911, 2.477383], [6.959715, 5.909012, 4.12427], [6.959317, 3.58367, 3.557817], [5.271942, 4.383438, 12.874626], [6.95235, 5.941435, 11.813089], [1.748908, 7.480622, 11.242512], [1.737932, 5.127011, 10.421646], [6.954366, 6.711158, 9.597045], [6.954935, 4.36336, 8.859918], [1.739628, 5.912692, 8.088526], [6.956385, 7.474282, 7.286935], [6.957002, 5.13532, 6.518061], [1.739856, 6.677374, 5.7753], [1.740604, 4.373825, 4.960373]]}}, {"cell": "clean Σ9(221) tilt boundary", "dft_version": "0.2.0", "k_mesh": [5, 5, 2], "energy_eV": -561138.5082560682, "stress_GPa": [[1.4584, -0.0, 0.0], [-0.0, -0.1694, -0.0], [0.0, -0.0, -0.5328]], "total_site_moment_bohr_magnetons": 76.3, "start_made_by": "relaxation in the learned potential PET-OMat", "start_angstrom": {"symbols": ["Ni", "Ni", "Ni", "Ni", "Ni", "Ni", "Ni", "Ni", "Ni", "Ni", "Ni", "Ni", "Ni", "Ni", "Ni", "Ni", "Ni", "Ni", "Ni", "Ni", "Ni", "Ni", "Ni", "Ni", "Ni", "Ni", "Ni", "Ni", "Ni", "Ni", "Ni", "Ni", "Ni", "Ni", "Ni", "Ni", "Ni", "Ni", "Ni", "Ni", "Ni", "Ni", "Ni", "Ni", "Ni", "Ni", "Ni", "Ni", "Ni", "Ni", "Ni", "Ni", "Ni", "Ni", "Ni", "Ni", "Ni", "Ni", "Ni", "Ni", "Ni", "Ni", "Ni", "Ni", "Ni", "Ni", "Ni", "Ni", "Ni", "Ni", "Ni", "Ni", "Ni", "Ni", "Ni", "Ni", "Ni", "Ni", "Ni", "Ni", "Ni", "Ni", "Ni", "Ni", "Ni", "Ni", "Ni", "Ni", "Ni", "Ni", "Ni", "Ni", "Ni", "Ni", "Ni", "Ni"], "cell": [[7.378801, -0.0, -0.0], [0.0, 7.378801, -0.0], [0.0, 0.0, 19.057389]], "positions": [[3.07473, 4.954453, 14.376013], [4.304531, 1.265053, 15.427289], [3.07473, 3.251976, 15.909833], [4.304531, 5.379614, 16.408877], [3.07473, 7.372618, 17.054974], [4.304531, 2.057032, 17.678856], [3.07473, 4.133414, 18.191449], [4.304531, 6.157367, 18.790021], [0.61513, 0.814702, 0.331964], [1.84493, 2.904012, 0.885254], [0.61513, 4.940148, 1.484586], [1.84493, 6.964101, 2.083158], [0.61513, 1.661682, 2.595752], [1.84493, 3.724896, 3.219634], [0.61513, 5.717901, 3.86573], [1.84493, 0.466738, 4.364774], [1.84493, 6.941376, 13.893469], [3.07473, 1.690213, 13.394425], [1.84493, 3.683218, 12.748328], [3.07473, 5.746432, 12.124446], [1.84493, 0.444014, 11.611853], [3.07473, 2.467966, 11.013281], [1.84493, 4.504102, 10.413949], [3.07473, 6.593412, 9.860659], [1.84493, 1.250748, 9.261327], [3.07473, 3.2747, 8.662755], [1.84493, 5.351082, 8.150161], [3.07473, 0.035496, 7.526279], [1.84493, 2.0285, 6.880183], [3.07473, 4.156139, 6.381139], [1.84493, 6.143061, 5.898594], [3.07473, 2.453661, 4.847318], [5.534331, 4.954453, 14.376013], [6.764131, 1.265053, 15.427289], [5.534331, 3.251976, 15.909833], [6.764131, 5.379614, 16.408877], [5.534331, 7.372618, 17.054974], [6.764131, 2.057032, 17.678856], [5.534331, 4.133414, 18.191449], [6.764131, 6.157367, 18.790021], [3.07473, 0.814702, 0.331964], [4.304531, 2.904012, 0.885254], [3.07473, 4.940148, 1.484586], [4.304531, 6.964101, 2.083158], [3.07473, 1.661682, 2.595752], [4.304531, 3.724896, 3.219634], [3.07473, 5.717901, 3.86573], [4.304531, 0.466738, 4.364774], [4.304531, 6.941376, 13.893469], [5.534331, 1.690213, 13.394425], [4.304531, 3.683218, 12.748328], [5.534331, 5.746432, 12.124446], [4.304531, 0.444014, 11.611853], [5.534331, 2.467966, 11.013281], [4.304531, 4.504102, 10.413949], [5.534331, 6.593412, 9.860659], [4.304531, 1.250748, 9.261327], [5.534331, 3.2747, 8.662755], [4.304531, 5.351082, 8.150161], [5.534331, 0.035496, 7.526279], [4.304531, 2.0285, 6.880183], [5.534331, 4.156139, 6.381139], [4.304531, 6.143061, 5.898594], [5.534331, 2.453661, 4.847318], [0.61513, 4.954453, 14.376013], [1.84493, 1.265053, 15.427289], [0.61513, 3.251976, 15.909833], [1.84493, 5.379614, 16.408877], [0.61513, 7.372618, 17.054974], [1.84493, 2.057032, 17.678856], [0.61513, 4.133414, 18.191449], [1.84493, 6.157367, 18.790021], [5.534331, 0.814702, 0.331964], [6.764131, 2.904012, 0.885254], [5.534331, 4.940148, 1.484586], [6.764131, 6.964101, 2.083158], [5.534331, 1.661682, 2.595752], [6.764131, 3.724896, 3.219634], [5.534331, 5.717901, 3.86573], [6.764131, 0.466738, 4.364774], [6.764131, 6.941376, 13.893469], [0.61513, 1.690213, 13.394425], [6.764131, 3.683218, 12.748328], [0.61513, 5.746432, 12.124446], [6.764131, 0.444014, 11.611853], [0.61513, 2.467966, 11.013281], [6.764131, 4.504102, 10.413949], [0.61513, 6.593412, 9.860659], [6.764131, 1.250748, 9.261327], [0.61513, 3.2747, 8.662755], [6.764131, 5.351082, 8.150161], [0.61513, 0.035496, 7.526279], [6.764131, 2.0285, 6.880183], [0.61513, 4.156139, 6.381139], [6.764131, 6.143061, 5.898594], [0.61513, 2.453661, 4.847318]]}, "relaxed_by_dft_angstrom": {"symbols": ["Ni", "Ni", "Ni", "Ni", "Ni", "Ni", "Ni", "Ni", "Ni", "Ni", "Ni", "Ni", "Ni", "Ni", "Ni", "Ni", "Ni", "Ni", "Ni", "Ni", "Ni", "Ni", "Ni", "Ni", "Ni", "Ni", "Ni", "Ni", "Ni", "Ni", "Ni", "Ni", "Ni", "Ni", "Ni", "Ni", "Ni", "Ni", "Ni", "Ni", "Ni", "Ni", "Ni", "Ni", "Ni", "Ni", "Ni", "Ni", "Ni", "Ni", "Ni", "Ni", "Ni", "Ni", "Ni", "Ni", "Ni", "Ni", "Ni", "Ni", "Ni", "Ni", "Ni", "Ni", "Ni", "Ni", "Ni", "Ni", "Ni", "Ni", "Ni", "Ni", "Ni", "Ni", "Ni", "Ni", "Ni", "Ni", "Ni", "Ni", "Ni", "Ni", "Ni", "Ni", "Ni", "Ni", "Ni", "Ni", "Ni", "Ni", "Ni", "Ni", "Ni", "Ni", "Ni", "Ni"], "cell": [[7.378801, 0.0, 0.0], [0.0, 7.378801, 0.0], [0.0, 0.0, 19.057389]], "positions": [[3.07473, 4.957067, 14.374823], [4.304531, 1.267666, 15.428479], [3.07473, 3.258985, 15.918489], [4.304531, 5.375549, 16.419784], [3.07473, 7.376169, 17.06123], [4.304531, 2.056796, 17.678115], [3.07473, 4.130511, 18.196071], [4.304531, 6.160526, 18.795124], [0.61513, 0.817953, 0.330651], [1.84493, 2.90076, 0.886568], [0.61513, 4.936989, 1.479484], [1.84493, 6.967003, 2.078536], [0.61513, 1.661918, 2.596492], [1.84493, 3.721346, 3.213377], [0.61513, 5.721965, 3.854824], [1.84493, 0.459728, 4.356119], [1.84493, 6.948386, 13.884813], [3.07473, 1.686149, 13.383518], [1.84493, 3.686769, 12.742072], [3.07473, 5.746197, 12.125187], [1.84493, 0.441111, 11.607231], [3.07473, 2.471125, 11.008178], [1.84493, 4.507354, 10.415262], [3.07473, 6.590161, 9.859345], [1.84493, 1.247589, 9.266429], [3.07473, 3.277603, 8.667377], [1.84493, 5.351318, 8.149421], [3.07473, 0.031945, 7.532536], [1.84493, 2.032565, 6.891089], [3.07473, 4.149129, 6.389794], [1.84493, 6.140448, 5.899784], [3.07473, 2.451047, 4.846129], [5.534331, 4.957067, 14.374823], [6.764131, 1.267666, 15.428479], [5.534331, 3.258985, 15.918489], [6.764131, 5.375549, 16.419784], [5.534331, 7.376169, 17.06123], [6.764131, 2.056796, 17.678115], [5.534331, 4.130511, 18.196071], [6.764131, 6.160526, 18.795124], [3.07473, 0.817953, 0.330651], [4.304531, 2.90076, 0.886568], [3.07473, 4.936989, 1.479484], [4.304531, 6.967003, 2.078536], [3.07473, 1.661918, 2.596492], [4.304531, 3.721346, 3.213377], [3.07473, 5.721965, 3.854824], [4.304531, 0.459728, 4.356119], [4.304531, 6.948386, 13.884813], [5.534331, 1.686149, 13.383518], [4.304531, 3.686769, 12.742072], [5.534331, 5.746197, 12.125187], [4.304531, 0.441111, 11.607231], [5.534331, 2.471125, 11.008178], [4.304531, 4.507354, 10.415262], [5.534331, 6.590161, 9.859345], [4.304531, 1.247589, 9.266429], [5.534331, 3.277603, 8.667377], [4.304531, 5.351318, 8.149421], [5.534331, 0.031945, 7.532536], [4.304531, 2.032565, 6.891089], [5.534331, 4.149129, 6.389794], [4.304531, 6.140448, 5.899784], [5.534331, 2.451047, 4.846129], [0.61513, 4.957067, 14.374823], [1.84493, 1.267666, 15.428479], [0.61513, 3.258985, 15.918489], [1.84493, 5.375549, 16.419784], [0.61513, 7.376169, 17.06123], [1.84493, 2.056796, 17.678115], [0.61513, 4.130511, 18.196071], [1.84493, 6.160526, 18.795124], [5.534331, 0.817953, 0.330651], [6.764131, 2.90076, 0.886568], [5.534331, 4.936989, 1.479484], [6.764131, 6.967003, 2.078536], [5.534331, 1.661918, 2.596492], [6.764131, 3.721346, 3.213377], [5.534331, 5.721965, 3.854824], [6.764131, 0.459728, 4.356119], [6.764131, 6.948386, 13.884813], [0.61513, 1.686149, 13.383518], [6.764131, 3.686769, 12.742072], [0.61513, 5.746197, 12.125187], [6.764131, 0.441111, 11.607231], [0.61513, 2.471125, 11.008178], [6.764131, 4.507354, 10.415262], [0.61513, 6.590161, 9.859345], [6.764131, 1.247589, 9.266429], [0.61513, 3.277603, 8.667377], [6.764131, 5.351318, 8.149421], [0.61513, 0.031945, 7.532536], [6.764131, 2.032565, 6.891089], [0.61513, 4.149129, 6.389794], [6.764131, 6.140448, 5.899784], [0.61513, 2.451047, 4.846129]]}}, {"cell": "Σ9(221) tilt boundary with one W", "site": "in place of one Ni, 0.3 Å from site 2, with like sites only 2.46 Å apart, 11 neighbours at 2.32–2.69 Å and the next at 3.19", "energy_from_the_grain_eV": -0.292, "dft_version": "0.2.0", "k_mesh": [5, 5, 2], "energy_eV": -565690.3971958396, "stress_GPa": [[0.7318, -0.0, -0.0], [-0.0, -0.9016, 0.1541], [-0.0, 0.1541, -1.0837]], "total_site_moment_bohr_magnetons": 72.55, "start_made_by": "relaxation in the learned potential PET-OMat", "start_angstrom": {"symbols": ["Ni", "Ni", "Ni", "Ni", "Ni", "Ni", "Ni", "Ni", "Ni", "Ni", "Ni", "Ni", "Ni", "Ni", "Ni", "Ni", "Ni", "Ni", "Ni", "Ni", "Ni", "Ni", "Ni", "Ni", "Ni", "Ni", "Ni", "Ni", "Ni", "Ni", "Ni", "Ni", "Ni", "Ni", "Ni", "Ni", "Ni", "Ni", "Ni", "Ni", "Ni", "Ni", "Ni", "Ni", "Ni", "Ni", "Ni", "Ni", "Ni", "Ni", "Ni", "Ni", "Ni", "Ni", "Ni", "Ni", "Ni", "Ni", "Ni", "Ni", "Ni", "Ni", "Ni", "Ni", "Ni", "Ni", "W", "Ni", "Ni", "Ni", "Ni", "Ni", "Ni", "Ni", "Ni", "Ni", "Ni", "Ni", "Ni", "Ni", "Ni", "Ni", "Ni", "Ni", "Ni", "Ni", "Ni", "Ni", "Ni", "Ni", "Ni", "Ni", "Ni", "Ni", "Ni", "Ni"], "cell": [[7.378801, 0.0, 0.0], [0.0, 7.378801, 0.0], [0.0, 0.0, 19.057389]], "positions": [[3.074001, 4.994003, 14.386665], [4.305475, 1.223233, 15.465842], [3.070993, 3.239925, 15.89683], [4.305475, 5.370916, 16.439688], [3.092626, 7.364769, 17.133227], [4.305475, 2.055307, 17.69913], [3.08142, 4.117884, 18.20352], [4.305475, 6.135339, 18.834425], [0.616074, 0.809159, 0.340157], [1.844059, 2.892457, 0.884652], [0.616074, 4.92111, 1.503189], [1.843802, 6.954307, 2.093876], [0.616074, 1.656751, 2.599162], [1.845329, 3.708712, 3.225478], [0.616074, 5.707983, 3.876043], [1.844959, 0.457211, 4.357271], [1.860866, 6.984474, 13.78403], [3.0855, 1.723509, 13.405795], [1.839704, 3.713196, 12.776865], [3.078487, 5.757626, 12.110421], [1.846864, 0.478719, 11.584232], [3.074879, 2.50337, 11.023188], [1.847832, 4.522749, 10.41111], [3.077189, 6.610084, 9.854627], [1.845889, 1.27679, 9.270353], [3.076267, 3.29765, 8.668149], [1.84645, 5.36703, 8.146548], [3.075801, 0.05406, 7.538733], [1.84554, 2.0537, 6.901304], [3.07637, 4.162739, 6.38364], [1.84599, 6.157291, 5.910721], [3.07504, 2.443594, 4.859754], [5.536949, 4.994003, 14.386665], [6.725554, 1.143344, 15.447952], [5.539956, 3.239925, 15.89683], [6.76116, 5.366669, 16.438086], [5.518324, 7.364769, 17.133227], [6.770041, 2.05635, 17.664868], [5.529529, 4.117884, 18.20352], [6.766754, 6.135417, 18.823851], [3.078685, 0.803176, 0.361619], [4.305475, 2.891468, 0.900966], [3.07339, 4.919151, 1.500257], [4.305475, 6.948804, 2.108759], [3.074848, 1.656807, 2.607559], [4.305475, 3.711073, 3.231088], [3.074753, 5.710124, 3.874437], [4.305475, 0.459026, 4.364472], [4.305475, 6.9681, 13.86572], [5.525449, 1.723509, 13.405795], [4.305475, 3.719351, 12.753453], [5.532462, 5.757626, 12.110421], [4.305475, 0.468825, 11.611962], [5.53607, 2.50337, 11.023188], [4.305475, 4.524265, 10.411368], [5.533761, 6.610084, 9.854627], [4.305475, 1.273324, 9.278801], [5.534682, 3.29765, 8.668149], [4.305475, 5.368005, 8.15007], [5.535148, 0.05406, 7.538733], [4.305475, 2.051631, 6.903452], [5.534579, 4.162739, 6.38364], [4.305475, 6.156506, 5.912455], [5.53591, 2.443594, 4.859754], [0.616074, 5.084687, 14.355028], [1.885395, 1.143344, 15.447952], [0.616074, 3.193381, 15.729561], [1.84979, 5.366669, 16.438086], [0.616074, 7.347129, 17.105923], [1.840908, 2.05635, 17.664868], [0.616074, 4.109976, 18.155325], [1.844195, 6.135417, 18.823851], [5.532264, 0.803176, 0.361619], [6.766891, 2.892457, 0.884652], [5.537559, 4.919151, 1.500257], [6.767148, 6.954307, 2.093876], [5.536102, 1.656807, 2.607559], [6.76562, 3.708712, 3.225478], [5.536197, 5.710124, 3.874437], [6.765991, 0.457211, 4.357271], [6.750084, 6.984474, 13.78403], [0.616074, 1.711875, 13.433156], [6.771245, 3.713196, 12.776865], [0.616074, 5.765046, 12.077704], [6.764086, 0.478719, 11.584232], [0.616074, 2.503905, 11.027611], [6.763117, 4.522749, 10.41111], [0.616074, 6.614457, 9.841528], [6.76506, 1.27679, 9.270353], [0.616074, 3.299739, 8.670018], [6.764499, 5.36703, 8.146548], [0.616074, 0.055192, 7.534015], [6.765409, 2.0537, 6.901304], [0.616074, 4.161786, 6.38227], [6.76496, 6.157291, 5.910721], [0.616074, 2.442403, 4.856188]]}, "relaxed_by_dft_angstrom": {"symbols": ["Ni", "Ni", "Ni", "Ni", "Ni", "Ni", "Ni", "Ni", "Ni", "Ni", "Ni", "Ni", "Ni", "Ni", "Ni", "Ni", "Ni", "Ni", "Ni", "Ni", "Ni", "Ni", "Ni", "Ni", "Ni", "Ni", "Ni", "Ni", "Ni", "Ni", "Ni", "Ni", "Ni", "Ni", "Ni", "Ni", "Ni", "Ni", "Ni", "Ni", "Ni", "Ni", "Ni", "Ni", "Ni", "Ni", "Ni", "Ni", "Ni", "Ni", "Ni", "Ni", "Ni", "Ni", "Ni", "Ni", "Ni", "Ni", "Ni", "Ni", "Ni", "Ni", "Ni", "Ni", "Ni", "Ni", "W", "Ni", "Ni", "Ni", "Ni", "Ni", "Ni", "Ni", "Ni", "Ni", "Ni", "Ni", "Ni", "Ni", "Ni", "Ni", "Ni", "Ni", "Ni", "Ni", "Ni", "Ni", "Ni", "Ni", "Ni", "Ni", "Ni", "Ni", "Ni", "Ni"], "cell": [[7.378801, 0.0, 0.0], [0.0, 7.378801, 0.0], [0.0, 0.0, 19.057389]], "positions": [[3.070813, 4.981324, 14.392803], [4.305475, 1.241287, 15.462427], [3.080845, 3.2469, 15.930387], [4.305475, 5.366961, 16.44328], [3.093658, 7.367158, 17.122865], [4.305475, 2.049782, 17.704755], [3.08249, 4.120795, 18.216594], [4.305475, 6.141402, 18.829429], [0.616074, 0.809829, 0.334388], [1.841865, 2.890121, 0.884864], [0.616074, 4.925428, 1.502435], [1.842766, 6.955435, 2.091448], [0.616074, 1.653653, 2.599038], [1.845087, 3.70766, 3.222743], [0.616074, 5.705693, 3.873135], [1.844396, 0.45717, 4.358967], [1.860897, 6.985353, 13.795567], [3.088213, 1.717788, 13.395022], [1.836101, 3.711833, 12.775829], [3.07867, 5.75865, 12.11748], [1.847468, 0.474818, 11.585494], [3.073922, 2.50155, 11.021533], [1.848328, 4.523458, 10.413757], [3.077115, 6.61096, 9.856475], [1.846277, 1.27544, 9.267549], [3.075859, 3.297274, 8.668259], [1.846576, 5.367668, 8.147977], [3.075628, 0.053189, 7.537828], [1.845955, 2.054746, 6.899972], [3.07606, 4.163042, 6.384713], [1.846187, 6.155068, 5.908777], [3.075338, 2.444383, 4.858486], [5.540137, 4.981324, 14.392803], [6.71312, 1.149876, 15.441428], [5.530105, 3.2469, 15.930387], [6.756631, 5.3704, 16.442516], [5.517291, 7.367158, 17.122865], [6.771539, 2.05572, 17.666481], [5.52846, 4.120795, 18.216594], [6.768378, 6.138968, 18.817181], [3.078679, 0.799805, 0.359116], [4.305475, 2.88876, 0.904668], [3.073015, 4.921906, 1.500913], [4.305475, 6.951699, 2.104561], [3.073258, 1.655406, 2.60643], [4.305475, 3.710557, 3.229468], [3.075085, 5.710074, 3.873017], [4.305475, 0.459121, 4.362873], [4.305475, 6.960533, 13.882228], [5.522737, 1.717788, 13.395022], [4.305475, 3.71729, 12.749631], [5.532279, 5.75865, 12.11748], [4.305475, 0.465636, 11.61468], [5.537028, 2.50155, 11.021533], [4.305475, 4.525807, 10.412295], [5.533835, 6.61096, 9.856475], [4.305475, 1.272012, 9.278087], [5.535091, 3.297274, 8.668259], [4.305475, 5.368759, 8.150173], [5.535322, 0.053189, 7.537828], [4.305475, 2.052033, 6.903627], [5.53489, 4.163042, 6.384713], [4.305475, 6.156159, 5.910876], [5.535611, 2.444383, 4.858486], [0.616074, 5.093765, 14.35401], [1.897829, 1.149876, 15.441428], [0.616074, 3.188103, 15.678629], [1.854319, 5.3704, 16.442516], [0.616074, 7.345065, 17.088632], [1.839411, 2.05572, 17.666481], [0.616074, 4.113008, 18.160241], [1.842571, 6.138968, 18.817181], [5.532271, 0.799805, 0.359116], [6.769085, 2.890121, 0.884864], [5.537935, 4.921906, 1.500913], [6.768183, 6.955435, 2.091448], [5.537692, 1.655406, 2.60643], [6.765862, 3.70766, 3.222743], [5.535865, 5.710074, 3.873017], [6.766554, 0.45717, 4.358967], [6.750052, 6.985353, 13.795567], [0.616074, 1.709394, 13.431317], [6.774848, 3.711833, 12.775829], [0.616074, 5.770436, 12.077213], [6.763482, 0.474818, 11.585494], [0.616074, 2.498076, 11.024079], [6.762622, 4.523458, 10.413757], [0.616074, 6.615344, 9.842781], [6.764672, 1.27544, 9.267549], [0.616074, 3.299638, 8.671233], [6.764374, 5.367668, 8.147977], [0.616074, 0.054454, 7.532646], [6.764995, 2.054746, 6.899972], [0.616074, 4.161916, 6.384993], [6.764763, 6.155068, 5.908777], [0.616074, 2.444048, 4.854997]]}}, {"cell": "Σ9(221) tilt boundary with one W", "site": "in place of one Ni, 0.1 Å from site 6, with like sites only 2.45 Å apart, 12 neighbours at 2.46–2.55 Å and the next at 3.40", "energy_from_the_grain_eV": -0.233, "dft_version": "0.2.0", "k_mesh": [5, 5, 2], "energy_eV": -565690.3359384007, "stress_GPa": [[0.4748, -0.0, -0.0], [-0.0, -1.0456, 0.1854], [-0.0, 0.1854, -1.2478]], "total_site_moment_bohr_magnetons": 72.47, "start_made_by": "relaxation in the learned potential PET-OMat", "start_angstrom": {"symbols": ["Ni", "Ni", "Ni", "Ni", "Ni", "Ni", "Ni", "Ni", "Ni", "Ni", "Ni", "Ni", "Ni", "Ni", "Ni", "Ni", "Ni", "Ni", "Ni", "Ni", "Ni", "Ni", "Ni", "Ni", "Ni", "Ni", "Ni", "Ni", "Ni", "Ni", "Ni", "Ni", "Ni", "Ni", "Ni", "Ni", "Ni", "Ni", "Ni", "Ni", "Ni", "Ni", "Ni", "Ni", "Ni", "Ni", "Ni", "Ni", "Ni", "Ni", "Ni", "Ni", "W", "Ni", "Ni", "Ni", "Ni", "Ni", "Ni", "Ni", "Ni", "Ni", "Ni", "Ni", "Ni", "Ni", "Ni", "Ni", "Ni", "Ni", "Ni", "Ni", "Ni", "Ni", "Ni", "Ni", "Ni", "Ni", "Ni", "Ni", "Ni", "Ni", "Ni", "Ni", "Ni", "Ni", "Ni", "Ni", "Ni", "Ni", "Ni", "Ni", "Ni", "Ni", "Ni", "Ni"], "cell": [[7.378801, 0.0, 0.0], [0.0, 7.378801, 0.0], [0.0, 0.0, 19.057389]], "positions": [[3.07007, 4.927692, 14.380907], [4.305475, 1.273915, 15.46488], [3.072065, 3.250026, 15.940607], [4.305475, 5.359055, 16.429739], [3.078167, 7.363803, 17.073252], [4.305475, 2.052417, 17.699066], [3.074736, 4.125848, 18.209362], [4.305475, 6.153063, 18.806075], [0.616074, 0.811435, 0.34072], [1.845474, 2.897429, 0.892905], [0.616074, 4.932057, 1.485497], [1.845892, 6.961692, 2.0847], [0.616074, 1.65993, 2.598518], [1.845111, 3.719113, 3.218021], [0.616074, 5.718378, 3.859149], [1.846179, 0.459969, 4.35207], [1.848044, 6.947071, 13.895626], [3.065879, 1.734988, 13.426705], [1.82638, 3.687808, 12.738097], [3.069456, 5.73664, 12.131805], [1.844237, 0.460578, 11.618404], [3.065089, 2.50421, 11.00164], [1.833584, 4.542878, 10.401014], [3.072332, 6.606296, 9.854907], [1.841346, 1.266492, 9.26088], [3.074461, 3.299295, 8.657907], [1.837565, 5.357557, 8.128388], [3.075592, 0.046667, 7.529167], [1.847629, 2.046175, 6.893235], [3.076761, 4.160445, 6.3762], [1.845832, 6.152744, 5.897927], [3.072571, 2.450709, 4.844825], [5.540879, 4.927692, 14.380907], [6.769905, 1.248337, 15.453659], [5.538884, 3.250026, 15.940607], [6.764774, 5.369765, 16.424801], [5.532782, 7.363803, 17.073252], [6.766772, 2.049269, 17.690503], [5.536214, 4.125848, 18.209362], [6.764473, 6.152777, 18.805509], [3.075256, 0.811492, 0.33995], [4.305475, 2.898054, 0.897588], [3.075564, 4.932999, 1.488568], [4.305475, 6.96296, 2.085995], [3.075354, 1.65996, 2.599078], [4.305475, 3.719487, 3.219079], [3.076259, 5.718536, 3.861511], [4.305475, 0.463535, 4.356719], [4.305475, 6.93615, 13.954312], [5.545071, 1.734988, 13.426705], [4.305475, 3.699664, 12.732394], [5.541493, 5.73664, 12.131805], [4.305475, 0.465077, 11.669202], [5.54586, 2.50421, 11.00164], [4.305475, 4.525611, 10.402053], [5.538618, 6.606296, 9.854907], [4.305475, 1.272644, 9.260938], [5.536488, 3.299295, 8.657907], [4.305475, 5.366857, 8.141534], [5.535357, 0.046667, 7.529167], [4.305475, 2.048945, 6.874756], [5.534188, 4.160445, 6.3762], [4.305475, 6.153938, 5.90103], [5.538379, 2.450709, 4.844825], [0.616074, 4.957146, 14.37698], [1.841045, 1.248337, 15.453659], [0.616074, 3.25145, 15.918391], [1.846176, 5.369765, 16.424801], [0.616074, 7.361916, 17.082083], [1.844177, 2.049269, 17.690503], [0.616074, 4.124825, 18.199688], [1.846476, 6.152777, 18.805509], [5.535693, 0.811492, 0.33995], [6.765475, 2.897429, 0.892905], [5.535386, 4.932999, 1.488568], [6.765058, 6.961692, 2.0847], [5.535596, 1.65996, 2.599078], [6.765839, 3.719113, 3.218021], [5.53469, 5.718536, 3.861511], [6.764771, 0.459969, 4.35207], [6.762906, 6.947071, 13.895626], [0.616074, 1.688202, 13.405347], [6.78457, 3.687808, 12.738097], [0.616074, 5.758907, 12.124638], [6.766713, 0.460578, 11.618404], [0.616074, 2.492608, 10.999525], [6.777365, 4.542878, 10.401014], [0.616074, 6.6156, 9.847955], [6.769604, 1.266492, 9.26088], [0.616074, 3.295856, 8.660856], [6.773385, 5.357557, 8.128388], [0.616074, 0.046947, 7.52619], [6.763321, 2.046175, 6.893235], [0.616074, 4.154094, 6.365564], [6.765117, 6.152744, 5.897927], [0.616074, 2.444273, 4.847033]]}, "relaxed_by_dft_angstrom": {"symbols": ["Ni", "Ni", "Ni", "Ni", "Ni", "Ni", "Ni", "Ni", "Ni", "Ni", "Ni", "Ni", "Ni", "Ni", "Ni", "Ni", "Ni", "Ni", "Ni", "Ni", "Ni", "Ni", "Ni", "Ni", "Ni", "Ni", "Ni", "Ni", "Ni", "Ni", "Ni", "Ni", "Ni", "Ni", "Ni", "Ni", "Ni", "Ni", "Ni", "Ni", "Ni", "Ni", "Ni", "Ni", "Ni", "Ni", "Ni", "Ni", "Ni", "Ni", "Ni", "Ni", "W", "Ni", "Ni", "Ni", "Ni", "Ni", "Ni", "Ni", "Ni", "Ni", "Ni", "Ni", "Ni", "Ni", "Ni", "Ni", "Ni", "Ni", "Ni", "Ni", "Ni", "Ni", "Ni", "Ni", "Ni", "Ni", "Ni", "Ni", "Ni", "Ni", "Ni", "Ni", "Ni", "Ni", "Ni", "Ni", "Ni", "Ni", "Ni", "Ni", "Ni", "Ni", "Ni", "Ni"], "cell": [[7.378801, 0.0, 0.0], [0.0, 7.378801, 0.0], [0.0, 0.0, 19.057389]], "positions": [[3.07185, 4.932878, 14.380654], [4.305475, 1.270584, 15.457795], [3.070894, 3.247059, 15.933625], [4.305475, 5.356933, 16.43051], [3.078695, 7.364206, 17.074343], [4.305475, 2.05317, 17.695555], [3.073877, 4.124473, 18.206266], [4.305475, 6.151364, 18.805488], [0.616074, 0.810776, 0.339959], [1.844965, 2.896796, 0.892748], [0.616074, 4.932034, 1.485792], [1.846208, 6.961524, 2.084577], [0.616074, 1.659578, 2.598583], [1.845469, 3.719384, 3.218165], [0.616074, 5.718093, 3.859034], [1.845579, 0.461219, 4.352826], [1.848583, 6.945202, 13.901154], [3.057609, 1.746529, 13.436616], [1.823884, 3.689605, 12.741502], [3.065053, 5.733946, 12.128886], [1.841415, 0.460513, 11.614873], [3.060673, 2.50768, 11.001954], [1.832298, 4.542797, 10.404027], [3.070092, 6.602751, 9.850527], [1.838456, 1.266882, 9.258198], [3.075422, 3.298205, 8.658964], [1.836522, 5.354795, 8.130379], [3.076065, 0.04499, 7.530498], [1.848187, 2.044276, 6.891262], [3.077001, 4.160967, 6.379629], [1.846646, 6.152659, 5.897382], [3.073572, 2.451513, 4.845228], [5.539099, 4.932878, 14.380654], [6.771536, 1.245602, 15.4519], [5.540056, 3.247059, 15.933625], [6.763383, 5.369019, 16.424317], [5.532254, 7.364206, 17.074343], [6.76686, 2.049167, 17.688796], [5.537073, 4.124473, 18.206266], [6.76442, 6.152065, 18.804375], [3.075539, 0.811073, 0.33863], [4.305475, 2.897861, 0.895057], [3.075093, 4.932368, 1.487325], [4.305475, 6.963008, 2.085627], [3.075337, 1.659834, 2.599167], [4.305475, 3.719836, 3.21837], [3.07648, 5.7188, 3.861206], [4.305475, 0.462973, 4.357503], [4.305475, 6.932159, 13.961158], [5.55334, 1.746529, 13.436616], [4.305475, 3.704101, 12.736594], [5.545897, 5.733946, 12.128886], [4.305475, 0.472389, 11.674299], [5.550277, 2.50768, 11.001954], [4.305475, 4.519119, 10.402897], [5.540858, 6.602751, 9.850527], [4.305475, 1.272488, 9.251022], [5.535527, 3.298205, 8.658964], [4.305475, 5.368656, 8.144274], [5.534884, 0.04499, 7.530498], [4.305475, 2.049084, 6.871737], [5.533948, 4.160967, 6.379629], [4.305475, 6.152639, 5.900335], [5.537377, 2.451513, 4.845228], [0.616074, 4.959705, 14.37784], [1.839413, 1.245602, 15.4519], [0.616074, 3.251135, 15.915418], [1.847566, 5.369019, 16.424317], [0.616074, 7.361605, 17.082598], [1.844089, 2.049167, 17.688796], [0.616074, 4.124697, 18.199447], [1.846529, 6.152065, 18.804375], [5.535411, 0.811073, 0.33863], [6.765984, 2.896796, 0.892748], [5.535857, 4.932368, 1.487325], [6.764741, 6.961524, 2.084577], [5.535613, 1.659834, 2.599167], [6.76548, 3.719384, 3.218165], [5.53447, 5.7188, 3.861206], [6.765371, 0.461219, 4.352826], [6.762367, 6.945202, 13.901154], [0.616074, 1.690239, 13.402781], [6.787065, 3.689605, 12.741502], [0.616074, 5.762405, 12.127613], [6.769535, 0.460513, 11.614873], [0.616074, 2.491692, 11.001601], [6.778651, 4.542797, 10.404027], [0.616074, 6.612542, 9.852292], [6.772493, 1.266882, 9.258198], [0.616074, 3.296503, 8.661561], [6.774428, 5.354795, 8.130379], [0.616074, 0.044285, 7.527181], [6.762763, 2.044276, 6.891262], [0.616074, 4.156651, 6.370895], [6.764303, 6.152659, 5.897382], [0.616074, 2.447656, 4.846935]]}}, {"cell": "Σ9(221) tilt boundary with one W", "site": "in place of one Ni, 0.1 Å from site 3, with like sites only 2.46 Å apart, 12 neighbours at 2.44–2.86 Å and the next at 3.27", "energy_from_the_grain_eV": -0.201, "dft_version": "0.2.0", "k_mesh": [5, 5, 2], "energy_eV": -565690.2992585485, "stress_GPa": [[0.5303, -0.0, -0.0], [-0.0, -0.771, 0.2328], [-0.0, 0.2328, -1.4811]], "total_site_moment_bohr_magnetons": 72.64, "start_made_by": "relaxation in the learned potential PET-OMat", "start_angstrom": {"symbols": ["Ni", "Ni", "Ni", "Ni", "Ni", "Ni", "Ni", "Ni", "Ni", "Ni", "Ni", "Ni", "Ni", "Ni", "Ni", "Ni", "Ni", "Ni", "Ni", "Ni", "Ni", "Ni", "Ni", "Ni", "Ni", "Ni", "Ni", "Ni", "W", "Ni", "Ni", "Ni", "Ni", "Ni", "Ni", "Ni", "Ni", "Ni", "Ni", "Ni", "Ni", "Ni", "Ni", "Ni", "Ni", "Ni", "Ni", "Ni", "Ni", "Ni", "Ni", "Ni", "Ni", "Ni", "Ni", "Ni", "Ni", "Ni", "Ni", "Ni", "Ni", "Ni", "Ni", "Ni", "Ni", "Ni", "Ni", "Ni", "Ni", "Ni", "Ni", "Ni", "Ni", "Ni", "Ni", "Ni", "Ni", "Ni", "Ni", "Ni", "Ni", "Ni", "Ni", "Ni", "Ni", "Ni", "Ni", "Ni", "Ni", "Ni", "Ni", "Ni", "Ni", "Ni", "Ni", "Ni"], "cell": [[7.378801, 0.0, 0.0], [0.0, 7.378801, 0.0], [0.0, 0.0, 19.057389]], "positions": [[3.077055, 4.94425, 14.381932], [4.305732, 1.28269, 15.42993], [3.076306, 3.26836, 15.932055], [4.305345, 5.393781, 16.417183], [3.076057, 7.392963, 17.057347], [4.305894, 2.070286, 17.681299], [3.075823, 4.149594, 18.193666], [4.305029, 6.181335, 18.788836], [0.616155, 0.833128, 0.326706], [1.845874, 2.922728, 0.880303], [0.617288, 4.964009, 1.469938], [1.845874, 6.982401, 2.07407], [0.618615, 1.679604, 2.579487], [1.845874, 3.754845, 3.192342], [0.617534, 5.747025, 3.868829], [1.845874, 0.491268, 4.36516], [1.845874, 6.93503, 13.92372], [3.075715, 1.671594, 13.389181], [1.845874, 3.6705, 12.75432], [3.074143, 5.729256, 12.146016], [1.845874, 0.417063, 11.644286], [3.07561, 2.45529, 11.022027], [1.845874, 4.483328, 10.427511], [3.076429, 6.561519, 9.888351], [1.845874, 1.222448, 9.300331], [3.072938, 3.250458, 8.655647], [1.845874, 5.332044, 8.169243], [3.092157, -0.001264, 7.58271], [1.845874, 1.977693, 6.847186], [3.078044, 4.173931, 6.385953], [1.845874, 6.179652, 5.917364], [3.096778, 2.478491, 4.801463], [5.535275, 4.948792, 14.383457], [6.764818, 1.28269, 15.42993], [5.535275, 3.268041, 15.929318], [6.765204, 5.393781, 16.417183], [5.535275, 7.392814, 17.059145], [6.764656, 2.070286, 17.681299], [5.535275, 4.149406, 18.19091], [6.765521, 6.181335, 18.788836], [3.075594, 0.833128, 0.326706], [4.305706, 2.923171, 0.880665], [3.074461, 4.964009, 1.469938], [4.304601, 6.986922, 2.079862], [3.073134, 1.679604, 2.579487], [4.312459, 3.767524, 3.186504], [3.074214, 5.747025, 3.868829], [4.31126, 0.48172, 4.347603], [4.304649, 6.94052, 13.906393], [5.535275, 1.669597, 13.386887], [4.306175, 3.671254, 12.756825], [5.535275, 5.739848, 12.150558], [4.303881, 0.424555, 11.620994], [5.535275, 2.456151, 11.023545], [4.311758, 4.492678, 10.441863], [5.535275, 6.566631, 9.878883], [4.310191, 1.231263, 9.290884], [5.535275, 3.247429, 8.680845], [4.315173, 5.312686, 8.170499], [5.535275, 0.016257, 7.574093], [4.309825, 2.012795, 6.873471], [5.535275, 4.162304, 6.399614], [4.318994, 6.181762, 5.916457], [5.535275, 2.495583, 4.826422], [0.614694, 4.94425, 14.381932], [1.845874, 1.286958, 15.431467], [0.615443, 3.26836, 15.932055], [1.845874, 5.394743, 16.415385], [0.615691, 7.392963, 17.057347], [1.845874, 2.070973, 17.681348], [0.615926, 4.149594, 18.193666], [1.845874, 6.179712, 18.785156], [5.535275, 0.834829, 0.331689], [6.764844, 2.923171, 0.880665], [5.535275, 4.968819, 1.459378], [6.765949, 6.986922, 2.079862], [5.535275, 1.68975, 2.590718], [6.758091, 3.767524, 3.186504], [5.535275, 5.7496, 3.861956], [6.75929, 0.48172, 4.347603], [6.765901, 6.94052, 13.906393], [0.616034, 1.671594, 13.389181], [6.764375, 3.671254, 12.756825], [0.617606, 5.729256, 12.146016], [6.766669, 0.424555, 11.620994], [0.616138, 2.45529, 11.022027], [6.758792, 4.492678, 10.441863], [0.61532, 6.561519, 9.888351], [6.760359, 1.231263, 9.290884], [0.61881, 3.250458, 8.655647], [6.755377, 5.312686, 8.170499], [0.599592, -0.001264, 7.58271], [6.760725, 2.012795, 6.873471], [0.613705, 4.173931, 6.385953], [6.751556, 6.181762, 5.916457], [0.594971, 2.478491, 4.801463]]}, "relaxed_by_dft_angstrom": {"symbols": ["Ni", "Ni", "Ni", "Ni", "Ni", "Ni", "Ni", "Ni", "Ni", "Ni", "Ni", "Ni", "Ni", "Ni", "Ni", "Ni", "Ni", "Ni", "Ni", "Ni", "Ni", "Ni", "Ni", "Ni", "Ni", "Ni", "Ni", "Ni", "W", "Ni", "Ni", "Ni", "Ni", "Ni", "Ni", "Ni", "Ni", "Ni", "Ni", "Ni", "Ni", "Ni", "Ni", "Ni", "Ni", "Ni", "Ni", "Ni", "Ni", "Ni", "Ni", "Ni", "Ni", "Ni", "Ni", "Ni", "Ni", "Ni", "Ni", "Ni", "Ni", "Ni", "Ni", "Ni", "Ni", "Ni", "Ni", "Ni", "Ni", "Ni", "Ni", "Ni", "Ni", "Ni", "Ni", "Ni", "Ni", "Ni", "Ni", "Ni", "Ni", "Ni", "Ni", "Ni", "Ni", "Ni", "Ni", "Ni", "Ni", "Ni", "Ni", "Ni", "Ni", "Ni", "Ni", "Ni"], "cell": [[7.378801, 0.0, 0.0], [0.0, 7.378801, 0.0], [0.0, 0.0, 19.057389]], "positions": [[3.077133, 4.94742, 14.383108], [4.306476, 1.282787, 15.430319], [3.077063, 3.268808, 15.930356], [4.305284, 5.393697, 16.416723], [3.075762, 7.393481, 17.057109], [4.30629, 2.071518, 17.681421], [3.0758, 4.150024, 18.193263], [4.305585, 6.180756, 18.789231], [0.616375, 0.833852, 0.326029], [1.845874, 2.923075, 0.879029], [0.617711, 4.962661, 1.4731], [1.845874, 6.982688, 2.071823], [0.617836, 1.682826, 2.579715], [1.845874, 3.748811, 3.192748], [0.621641, 5.743607, 3.86947], [1.845874, 0.498694, 4.35976], [1.845874, 6.936718, 13.92012], [3.076581, 1.672606, 13.388284], [1.845874, 3.671667, 12.758456], [3.073659, 5.730452, 12.145136], [1.845874, 0.418069, 11.645744], [3.075043, 2.456387, 11.0208], [1.845874, 4.482331, 10.430002], [3.076284, 6.562235, 9.890534], [1.845874, 1.220664, 9.304061], [3.069782, 3.254511, 8.660656], [1.845874, 5.338457, 8.17278], [3.101981, -0.011647, 7.585157], [1.845874, 1.948761, 6.827098], [3.078526, 4.18112, 6.393724], [1.845874, 6.190301, 5.91817], [3.10189, 2.485838, 4.806742], [5.535275, 4.949624, 14.382519], [6.764074, 1.282787, 15.430319], [5.535275, 3.269496, 15.927996], [6.765266, 5.393697, 16.416723], [5.535275, 7.393169, 17.059395], [6.76426, 2.071518, 17.681421], [5.535275, 4.1494, 18.190543], [6.764965, 6.180756, 18.789231], [3.075374, 0.833852, 0.326029], [4.305429, 2.923771, 0.880954], [3.074038, 4.962661, 1.4731], [4.302541, 6.987674, 2.07898], [3.073912, 1.682826, 2.579715], [4.318234, 3.766729, 3.186645], [3.070108, 5.743607, 3.86947], [4.308598, 0.47919, 4.347074], [4.304774, 6.941276, 13.904546], [5.535275, 1.672464, 13.387282], [4.305084, 3.673519, 12.756121], [5.535275, 5.739236, 12.147901], [4.303734, 0.426235, 11.622962], [5.535275, 2.456402, 11.022166], [4.312376, 4.49351, 10.442809], [5.535275, 6.567896, 9.876921], [4.312565, 1.230987, 9.288685], [5.535275, 3.250275, 8.679038], [4.3185, 5.3092, 8.171019], [5.535275, 0.012529, 7.567632], [4.31192, 2.016246, 6.878399], [5.535275, 4.154133, 6.396867], [4.319712, 6.173851, 5.911759], [5.535275, 2.48176, 4.829387], [0.614616, 4.94742, 14.383108], [1.845874, 1.287474, 15.430613], [0.614686, 3.268808, 15.930356], [1.845874, 5.394221, 16.416866], [0.615987, 7.393481, 17.057109], [1.845874, 2.07138, 17.680779], [0.615949, 4.150024, 18.193263], [1.845874, 6.178681, 18.785848], [5.535275, 0.834169, 0.32987], [6.76512, 2.923771, 0.880954], [5.535275, 4.968987, 1.459893], [6.768009, 6.987674, 2.07898], [5.535275, 1.688791, 2.588128], [6.752316, 3.766729, 3.186645], [5.535275, 5.752963, 3.856662], [6.761952, 0.47919, 4.347074], [6.765775, 6.941276, 13.904546], [0.615167, 1.672606, 13.388284], [6.765465, 3.673519, 12.756121], [0.618089, 5.730452, 12.145136], [6.766815, 0.426235, 11.622962], [0.616706, 2.456387, 11.0208], [6.758174, 4.49351, 10.442809], [0.615465, 6.562235, 9.890534], [6.757985, 1.230987, 9.288685], [0.621966, 3.254511, 8.660656], [6.75205, 5.3092, 8.171019], [0.589768, -0.011647, 7.585157], [6.75863, 2.016246, 6.878399], [0.613222, 4.18112, 6.393724], [6.750837, 6.173851, 5.911759], [0.589859, 2.485838, 4.806742]]}}, {"cell": "clean Σ5(100) twist boundary", "dft_version": "0.2.0", "k_mesh": [4, 4, 2], "energy_eV": -584519.1276178955, "stress_GPa": [[1.8382, 0.0, -0.0], [0.0, 1.8382, -0.0], [-0.0, -0.0, 0.2944]], "total_site_moment_bohr_magnetons": 81.76, "start_made_by": "relaxation in the learned potential PET-OMat", "start_angstrom": {"symbols": ["Ni", "Ni", "Ni", "Ni", "Ni", "Ni", "Ni", "Ni", "Ni", "Ni", "Ni", "Ni", "Ni", "Ni", "Ni", "Ni", "Ni", "Ni", "Ni", "Ni", "Ni", "Ni", "Ni", "Ni", "Ni", "Ni", "Ni", "Ni", "Ni", "Ni", "Ni", "Ni", "Ni", "Ni", "Ni", "Ni", "Ni", "Ni", "Ni", "Ni", "Ni", "Ni", "Ni", "Ni", "Ni", "Ni", "Ni", "Ni", "Ni", "Ni", "Ni", "Ni", "Ni", "Ni", "Ni", "Ni", "Ni", "Ni", "Ni", "Ni", "Ni", "Ni", "Ni", "Ni", "Ni", "Ni", "Ni", "Ni", "Ni", "Ni", "Ni", "Ni", "Ni", "Ni", "Ni", "Ni", "Ni", "Ni", "Ni", "Ni", "Ni", "Ni", "Ni", "Ni", "Ni", "Ni", "Ni", "Ni", "Ni", "Ni", "Ni", "Ni", "Ni", "Ni", "Ni", "Ni", "Ni", "Ni", "Ni", "Ni"], "cell": [[7.378801, -2.4596, 0.0], [2.4596, 7.378801, 0.0], [0.0, 0.0, 17.910358]], "positions": [[7.440753, 2.481685, 14.490384], [2.401467, 2.464454, 14.490384], [2.470125, 4.872627, 14.490384], [4.92111, 2.47307, 14.270208], [7.372094, 0.073512, 14.490384], [8.627154, 3.716359, 16.165516], [3.704799, 3.686226, 16.165516], [6.13742, 1.259913, 16.165516], [1.215066, 1.22978, 16.165516], [8.61051, 1.243269, 16.227133], [7.38071, -2.446131, 0.010575], [7.368825, 0.003515, 0.010575], [7.370756, 2.484954, 0.010575], [2.471463, 2.461185, 0.010575], [2.473394, 4.942624, 0.010575], [1.215066, 1.22978, 1.765991], [8.61051, 1.243269, 1.704374], [8.627154, 3.716359, 1.765991], [3.704799, 3.686226, 1.765991], [6.13742, 1.259913, 1.765991], [2.401467, 2.464454, 3.441123], [2.470125, 4.872627, 3.441123], [7.38071, -2.446131, 3.661299], [7.372094, 0.073512, 3.441123], [7.440753, 2.481685, 3.441123], [2.750388, 5.713415, 12.396301], [7.091832, -0.767276, 12.396301], [6.599965, 2.761948, 12.396301], [8.61051, 1.243269, 12.616478], [3.242254, 2.184191, 12.396301], [6.909568, 1.00253, 10.72117], [1.472448, 2.001927, 10.72117], [8.369771, 2.944212, 10.72117], [2.932652, 3.943609, 10.72117], [7.38071, -2.446131, 10.659552], [8.61051, 1.243269, 8.965753], [3.184296, 2.223574, 8.965753], [2.711005, 5.655456, 8.965753], [7.131214, -0.709317, 8.965753], [6.657924, 2.722565, 8.965753], [2.932652, 3.943609, 7.210337], [4.92111, 2.47307, 7.271954], [6.909568, 1.00253, 7.210337], [1.472448, 2.001927, 7.210337], [8.369771, 2.944212, 7.210337], [7.091832, -0.767276, 5.535205], [6.599965, 2.761948, 5.535205], [8.61051, 1.243269, 5.315029], [3.242254, 2.184191, 5.535205], [2.750388, 5.713415, 5.535205], [2.521552, 0.022085, 14.490384], [7.320667, 4.924054, 14.490384], [4.929725, -0.046574, 14.490384], [7.38071, -2.446131, 14.270208], [4.912494, 4.992713, 14.490384], [3.707953, 1.256759, 16.165516], [6.164399, -1.232974, 16.165516], [3.67782, 6.179113, 16.165516], [6.134266, 3.68938, 16.165516], [3.69131, -1.216331, 16.227133], [4.92111, 2.47307, 0.010575], [4.909225, 4.922716, 0.010575], [2.451556, 0.025354, 0.010575], [7.390664, 4.920785, 0.010575], [4.932995, 0.023423, 0.010575], [6.134266, 3.68938, 1.765991], [3.69131, -1.216331, 1.704374], [3.707953, 1.256759, 1.765991], [6.164399, -1.232974, 1.765991], [3.67782, 6.179113, 1.765991], [7.320667, 4.924054, 3.441123], [4.929725, -0.046574, 3.441123], [4.92111, 2.47307, 3.661299], [4.912494, 4.992713, 3.441123], [2.521552, 0.022085, 3.441123], [5.209988, 0.794214, 12.396301], [4.632232, 4.151925, 12.396301], [1.680764, 0.302347, 12.396301], [3.69131, -1.216331, 12.616478], [8.161455, 4.643792, 12.396301], [4.449968, 5.921731, 10.72117], [6.391649, 4.461528, 10.72117], [3.450571, 0.484611, 10.72117], [5.392252, -0.975592, 10.72117], [4.92111, 2.47307, 10.659552], [3.69131, -1.216331, 8.965753], [8.103496, 4.683174, 8.965753], [5.170605, 0.736255, 8.965753], [4.671614, 4.209884, 8.965753], [1.738723, 0.262965, 8.965753], [5.392252, -0.975592, 7.210337], [7.38071, -2.446131, 7.271954], [4.449968, 5.921731, 7.210337], [6.391649, 4.461528, 7.210337], [3.450571, 0.484611, 7.210337], [4.632232, 4.151925, 5.535205], [1.680764, 0.302347, 5.535205], [3.69131, -1.216331, 5.315029], [8.161455, 4.643792, 5.535205], [5.209988, 0.794214, 5.535205]]}, "relaxed_by_dft_angstrom": {"symbols": ["Ni", "Ni", "Ni", "Ni", "Ni", "Ni", "Ni", "Ni", "Ni", "Ni", "Ni", "Ni", "Ni", "Ni", "Ni", "Ni", "Ni", "Ni", "Ni", "Ni", "Ni", "Ni", "Ni", "Ni", "Ni", "Ni", "Ni", "Ni", "Ni", "Ni", "Ni", "Ni", "Ni", "Ni", "Ni", "Ni", "Ni", "Ni", "Ni", "Ni", "Ni", "Ni", "Ni", "Ni", "Ni", "Ni", "Ni", "Ni", "Ni", "Ni", "Ni", "Ni", "Ni", "Ni", "Ni", "Ni", "Ni", "Ni", "Ni", "Ni", "Ni", "Ni", "Ni", "Ni", "Ni", "Ni", "Ni", "Ni", "Ni", "Ni", "Ni", "Ni", "Ni", "Ni", "Ni", "Ni", "Ni", "Ni", "Ni", "Ni", "Ni", "Ni", "Ni", "Ni", "Ni", "Ni", "Ni", "Ni", "Ni", "Ni", "Ni", "Ni", "Ni", "Ni", "Ni", "Ni", "Ni", "Ni", "Ni", "Ni"], "cell": [[7.378801, -2.4596, 0.0], [2.4596, 7.378801, 0.0], [0.0, 0.0, 17.910358]], "positions": [[7.438631, 2.476388, 14.48722], [2.403589, 2.469751, 14.48722], [2.464828, 4.874749, 14.48722], [4.92111, 2.47307, 14.270593], [7.377391, 0.07139, 14.48722], [8.626785, 3.713868, 16.164908], [3.702307, 3.686595, 16.164908], [6.139912, 1.259544, 16.164908], [1.215434, 1.232271, 16.164908], [8.61051, 1.24327, 16.226609], [7.38071, -2.446131, 0.010574], [7.368129, 0.004478, 0.010574], [7.371718, 2.485651, 0.010574], [2.470501, 2.460488, 0.010574], [2.474091, 4.941661, 0.010574], [1.215434, 1.232271, 1.766598], [8.61051, 1.24327, 1.704898], [8.626785, 3.713868, 1.766598], [3.702307, 3.686595, 1.766598], [6.139912, 1.259544, 1.766598], [2.403589, 2.469751, 3.444287], [2.464828, 4.874749, 3.444287], [7.38071, -2.446131, 3.660914], [7.377391, 0.07139, 3.444287], [7.438631, 2.476388, 3.444287], [2.744877, 5.714895, 12.399466], [7.097343, -0.768756, 12.399466], [6.598485, 2.756437, 12.399466], [8.61051, 1.24327, 12.616093], [3.243735, 2.189702, 12.399466], [6.907353, 1.003731, 10.721777], [1.471248, 1.999712, 10.721777], [8.370971, 2.946427, 10.721777], [2.934866, 3.942408, 10.721777], [7.38071, -2.446131, 10.660077], [8.61051, 1.24327, 8.965753], [3.184647, 2.222439, 8.965753], [2.71214, 5.655807, 8.965753], [7.13008, -0.709668, 8.965753], [6.657572, 2.7237, 8.965753], [2.934866, 3.942408, 7.209729], [4.92111, 2.47307, 7.27143], [6.907353, 1.003731, 7.209729], [1.471248, 1.999712, 7.209729], [8.370971, 2.946427, 7.209729], [7.097343, -0.768756, 5.532041], [6.598485, 2.756437, 5.532041], [8.61051, 1.24327, 5.315414], [3.243735, 2.189702, 5.532041], [2.744877, 5.714895, 5.532041], [2.51943, 0.016788, 14.48722], [7.322789, 4.929351, 14.48722], [4.924429, -0.044452, 14.48722], [7.38071, -2.446131, 14.270593], [4.917791, 4.990591, 14.48722], [3.707585, 1.254267, 16.164908], [6.161908, -1.232606, 16.164908], [3.680312, 6.178745, 16.164908], [6.134635, 3.691872, 16.164908], [3.69131, -1.216331, 16.226609], [4.92111, 2.47307, 0.010574], [4.908528, 4.923678, 0.010574], [2.452518, 0.026051, 0.010574], [7.389702, 4.920088, 0.010574], [4.933691, 0.022461, 0.010574], [6.134635, 3.691872, 1.766598], [3.69131, -1.216331, 1.704898], [3.707585, 1.254267, 1.766598], [6.161908, -1.232606, 1.766598], [3.680312, 6.178745, 1.766598], [7.322789, 4.929351, 3.444287], [4.924429, -0.044452, 3.444287], [4.92111, 2.47307, 3.660914], [4.917791, 4.990591, 3.444287], [2.51943, 0.016788, 3.444287], [5.204477, 0.795695, 12.399466], [4.637742, 4.150444, 12.399466], [1.679284, 0.296837, 12.399466], [3.69131, -1.216331, 12.616093], [8.162935, 4.649302, 12.399466], [4.447753, 5.922931, 10.721777], [6.390448, 4.459313, 10.721777], [3.451771, 0.486826, 10.721777], [5.394467, -0.976792, 10.721777], [4.92111, 2.47307, 10.660077], [3.69131, -1.216331, 8.965753], [8.103848, 4.68204, 8.965753], [5.17174, 0.736607, 8.965753], [4.670479, 4.209532, 8.965753], [1.738372, 0.264099, 8.965753], [5.394467, -0.976792, 7.209729], [7.38071, -2.446131, 7.27143], [4.447753, 5.922931, 7.209729], [6.390448, 4.459313, 7.209729], [3.451771, 0.486826, 7.209729], [4.637742, 4.150444, 5.532041], [1.679284, 0.296837, 5.532041], [3.69131, -1.216331, 5.315414], [8.162935, 4.649302, 5.532041], [5.204477, 0.795695, 5.532041]]}}, {"cell": "Σ5(100) twist boundary with one W", "site": "in place of one Ni, 0.0 Å from site 2, 12 neighbours at 2.54–2.57 Å and the next at 3.41", "energy_from_the_grain_eV": -0.294, "dft_version": "0.2.0", "k_mesh": [4, 4, 2], "energy_eV": -589071.013859149, "stress_GPa": [[1.3212, -0.0, -0.0], [-0.0, 1.3212, 0.0], [-0.0, 0.0, -0.5291]], "total_site_moment_bohr_magnetons": 77.56, "start_made_by": "relaxation in the learned potential PET-OMat", "start_angstrom": {"symbols": ["Ni", "Ni", "Ni", "W", "Ni", "Ni", "Ni", "Ni", "Ni", "Ni", "Ni", "Ni", "Ni", "Ni", "Ni", "Ni", "Ni", "Ni", "Ni", "Ni", "Ni", "Ni", "Ni", "Ni", "Ni", "Ni", "Ni", "Ni", "Ni", "Ni", "Ni", "Ni", "Ni", "Ni", "Ni", "Ni", "Ni", "Ni", "Ni", "Ni", "Ni", "Ni", "Ni", "Ni", "Ni", "Ni", "Ni", "Ni", "Ni", "Ni", "Ni", "Ni", "Ni", "Ni", "Ni", "Ni", "Ni", "Ni", "Ni", "Ni", "Ni", "Ni", "Ni", "Ni", "Ni", "Ni", "Ni", "Ni", "Ni", "Ni", "Ni", "Ni", "Ni", "Ni", "Ni", "Ni", "Ni", "Ni", "Ni", "Ni", "Ni", "Ni", "Ni", "Ni", "Ni", "Ni", "Ni", "Ni", "Ni", "Ni", "Ni", "Ni", "Ni", "Ni", "Ni", "Ni", "Ni", "Ni", "Ni", "Ni"], "cell": [[7.378801, -2.4596, 0.0], [2.4596, 7.378801, 0.0], [0.0, 0.0, 17.910358]], "positions": [[7.450367, 2.464111, 14.503372], [2.393286, 2.488965, 14.503372], [2.496141, 4.879534, 14.482567], [4.921827, 2.476538, 14.289587], [7.347512, 0.073542, 14.482567], [8.637293, 3.713295, 16.175748], [3.703686, 3.696567, 16.191099], [6.139968, 1.256509, 16.191099], [1.20636, 1.239781, 16.175748], [8.611227, 1.246738, 16.24266], [7.381427, -2.442662, 0.026032], [7.375563, -0.002009, 0.033264], [7.376573, 2.488678, 0.028033], [2.467081, 2.464398, 0.028033], [2.468091, 4.955086, 0.033264], [1.21933, 1.231183, 1.7846], [8.611227, 1.246738, 1.717629], [8.624323, 3.721893, 1.7846], [3.701763, 3.69007, 1.776832], [6.141891, 1.263007, 1.776832], [2.405663, 2.473079, 3.45298], [2.464969, 4.877055, 3.453051], [7.381427, -2.442662, 3.673582], [7.378684, 0.076021, 3.453051], [7.43799, 2.479998, 3.45298], [2.74858, 5.720353, 12.390703], [7.095073, -0.767277, 12.390703], [6.601925, 2.76124, 12.392173], [8.611227, 1.246738, 12.61229], [3.24173, 2.191836, 12.392173], [6.9087, 1.006844, 10.713003], [1.458056, 2.002398, 10.706165], [8.385598, 2.950678, 10.706165], [2.934953, 3.946232, 10.713003], [7.381427, -2.442662, 10.650919], [8.611227, 1.246738, 8.961733], [3.185011, 2.226894, 8.964222], [2.718498, 5.659845, 8.956312], [7.125156, -0.706768, 8.956312], [6.658642, 2.726182, 8.964222], [2.935884, 3.944841, 7.209515], [4.921827, 2.476538, 7.273213], [6.907769, 1.008235, 7.209515], [1.472149, 2.004046, 7.209716], [8.371505, 2.949031, 7.209716], [7.097118, -0.764854, 5.536124], [6.598143, 2.759933, 5.536247], [8.611227, 1.246738, 5.320359], [3.245512, 2.193143, 5.536247], [2.746535, 5.717931, 5.536124], [2.518831, 0.050852, 14.482567], [7.324823, 4.902224, 14.482567], [4.909401, -0.052002, 14.503372], [7.381427, -2.442662, 14.273065], [4.934254, 5.005079, 14.503372], [3.701799, 1.258397, 16.191099], [6.158583, -1.238929, 16.175748], [3.685071, 6.192005, 16.175748], [6.141856, 3.694679, 16.191099], [3.692027, -1.212862, 16.24266], [4.921827, 2.476538, 0.035499], [4.909687, 4.931284, 0.028033], [2.443278, 0.022803, 0.033264], [7.400375, 4.930274, 0.033264], [4.933966, 0.021792, 0.028033], [6.135358, 3.696602, 1.776832], [3.692027, -1.212862, 1.717629], [3.708296, 1.256474, 1.776832], [6.167181, -1.225959, 1.7846], [3.676473, 6.179035, 1.7846], [7.322344, 4.933396, 3.453051], [4.925287, -0.039625, 3.45298], [4.921827, 2.476538, 3.667568], [4.918367, 4.992702, 3.45298], [2.52131, 0.01968, 3.453051], [5.206529, 0.796441, 12.392173], [4.637125, 4.156635, 12.392173], [1.678011, 0.303293, 12.390703], [3.692027, -1.212862, 12.61229], [8.165642, 4.649784, 12.390703], [4.447688, 5.940309, 10.706165], [6.391521, 4.463411, 10.713003], [3.452132, 0.489665, 10.713003], [5.395967, -0.987233, 10.706165], [4.921827, 2.476538, 10.647934], [3.692027, -1.212862, 8.961733], [8.105134, 4.679868, 8.956312], [5.171471, 0.739723, 8.964222], [4.672183, 4.213353, 8.964222], [1.73852, 0.273208, 8.956312], [5.394319, -0.97314, 7.209716], [7.381427, -2.442662, 7.268106], [4.449335, 5.926216, 7.209716], [6.39013, 4.46248, 7.209515], [3.453523, 0.490596, 7.209515], [4.638432, 4.152853, 5.536247], [1.680433, 0.301248, 5.536124], [3.692027, -1.212862, 5.320359], [8.163219, 4.651829, 5.536124], [5.205222, 0.800223, 5.536247]]}, "relaxed_by_dft_angstrom": {"symbols": ["Ni", "Ni", "Ni", "W", "Ni", "Ni", "Ni", "Ni", "Ni", "Ni", "Ni", "Ni", "Ni", "Ni", "Ni", "Ni", "Ni", "Ni", "Ni", "Ni", "Ni", "Ni", "Ni", "Ni", "Ni", "Ni", "Ni", "Ni", "Ni", "Ni", "Ni", "Ni", "Ni", "Ni", "Ni", "Ni", "Ni", "Ni", "Ni", "Ni", "Ni", "Ni", "Ni", "Ni", "Ni", "Ni", "Ni", "Ni", "Ni", "Ni", "Ni", "Ni", "Ni", "Ni", "Ni", "Ni", "Ni", "Ni", "Ni", "Ni", "Ni", "Ni", "Ni", "Ni", "Ni", "Ni", "Ni", "Ni", "Ni", "Ni", "Ni", "Ni", "Ni", "Ni", "Ni", "Ni", "Ni", "Ni", "Ni", "Ni", "Ni", "Ni", "Ni", "Ni", "Ni", "Ni", "Ni", "Ni", "Ni", "Ni", "Ni", "Ni", "Ni", "Ni", "Ni", "Ni", "Ni", "Ni", "Ni", "Ni"], "cell": [[7.378801, -2.4596, 0.0], [2.4596, 7.378801, 0.0], [0.0, 0.0, 17.910358]], "positions": [[7.457628, 2.464278, 14.502039], [2.386026, 2.488799, 14.502039], [2.507802, 4.875721, 14.484251], [4.921827, 2.476538, 14.291566], [7.335852, 0.077355, 14.484251], [8.638289, 3.714875, 16.176763], [3.700472, 3.70263, 16.197148], [6.143182, 1.250446, 16.197148], [1.205364, 1.238201, 16.176763], [8.611227, 1.246738, 16.242263], [7.381427, -2.442662, 0.025656], [7.37729, -0.002554, 0.035872], [7.376722, 2.488839, 0.027249], [2.466932, 2.464237, 0.027249], [2.466363, 4.955631, 0.035872], [1.219268, 1.231559, 1.782646], [8.611227, 1.246738, 1.715982], [8.624386, 3.721517, 1.782646], [3.701517, 3.689288, 1.77766], [6.142136, 1.263789, 1.77766], [2.404345, 2.472459, 3.453526], [2.464982, 4.876744, 3.452397], [7.381427, -2.442662, 3.672619], [7.378671, 0.076332, 3.452397], [7.439309, 2.480618, 3.453526], [2.738467, 5.71658, 12.390818], [7.105187, -0.763504, 12.390818], [6.603185, 2.761439, 12.384891], [8.611227, 1.246738, 12.614148], [3.240468, 2.191637, 12.384891], [6.911584, 1.004518, 10.711002], [1.457901, 1.999832, 10.705996], [8.385753, 2.953244, 10.705996], [2.932069, 3.948558, 10.711002], [7.381427, -2.442662, 10.65308], [8.611227, 1.246738, 8.962408], [3.184105, 2.226765, 8.964915], [2.716571, 5.659258, 8.95693], [7.127082, -0.706182, 8.95693], [6.659548, 2.726311, 8.964915], [2.935206, 3.945456, 7.20932], [4.921827, 2.476538, 7.273735], [6.908447, 1.00762, 7.20932], [1.472366, 2.003904, 7.209374], [8.371287, 2.949172, 7.209374], [7.096584, -0.764472, 5.535612], [6.597655, 2.760352, 5.53611], [8.611227, 1.246738, 5.320502], [3.245999, 2.192724, 5.53611], [2.747069, 5.717548, 5.535612], [2.522644, 0.062513, 14.484251], [7.32101, 4.890563, 14.484251], [4.909566, -0.059263, 14.502039], [7.381427, -2.442662, 14.272709], [4.934087, 5.012339, 14.502039], [3.695735, 1.255183, 16.197148], [6.160164, -1.239924, 16.176763], [3.683489, 6.193001, 16.176763], [6.147919, 3.697893, 16.197148], [3.692027, -1.212862, 16.242263], [4.921827, 2.476538, 0.035626], [4.909525, 4.931433, 0.027249], [2.442734, 0.021075, 0.035872], [7.400919, 4.932002, 0.035872], [4.934128, 0.021643, 0.027249], [6.134576, 3.696848, 1.77766], [3.692027, -1.212862, 1.715982], [3.709077, 1.256229, 1.77766], [6.166806, -1.226021, 1.782646], [3.676848, 6.179097, 1.782646], [7.322033, 4.933383, 3.452397], [4.925906, -0.040944, 3.453526], [4.921827, 2.476538, 3.668595], [4.917747, 4.99402, 3.453526], [2.521621, 0.019694, 3.452397], [5.206728, 0.79518, 12.384891], [4.636926, 4.157897, 12.384891], [1.681785, 0.293178, 12.390818], [3.692027, -1.212862, 12.614148], [8.161869, 4.659898, 12.390818], [4.445121, 5.940464, 10.705996], [6.393847, 4.466296, 10.711002], [3.449807, 0.486781, 10.711002], [5.398533, -0.987388, 10.705996], [4.921827, 2.476538, 10.646358], [3.692027, -1.212862, 8.962408], [8.104546, 4.681794, 8.95693], [5.1716, 0.738817, 8.964915], [4.672054, 4.21426, 8.964915], [1.739107, 0.271283, 8.95693], [5.394461, -0.972922, 7.209374], [7.381427, -2.442662, 7.269125], [4.449193, 5.925999, 7.209374], [6.390745, 4.463159, 7.20932], [3.452909, 0.489918, 7.20932], [4.638013, 4.152366, 5.53611], [1.680817, 0.301781, 5.535612], [3.692027, -1.212862, 5.320502], [8.162837, 4.651296, 5.535612], [5.205641, 0.80071, 5.53611]]}}, {"cell": "Σ5(100) twist boundary with one W", "site": "in place of one Ni, 0.1 Å from site 3, with like sites only 2.43 Å apart, 12 neighbours at 2.44–2.55 Å and the next at 3.43", "energy_from_the_grain_eV": -0.187, "dft_version": "0.2.0", "k_mesh": [4, 4, 2], "energy_eV": -589070.9072091992, "stress_GPa": [[0.9439, 0.0054, 0.1503], [0.0054, 1.0242, 0.2393], [0.1503, 0.2393, -0.5539]], "total_site_moment_bohr_magnetons": 77.37, "start_made_by": "relaxation in the learned potential PET-OMat", "start_angstrom": {"symbols": ["Ni", "Ni", "Ni", "Ni", "Ni", "Ni", "Ni", "Ni", "Ni", "Ni", "Ni", "Ni", "Ni", "Ni", "Ni", "Ni", "Ni", "Ni", "Ni", "Ni", "Ni", "Ni", "Ni", "Ni", "Ni", "Ni", "Ni", "Ni", "Ni", "Ni", "Ni", "Ni", "Ni", "Ni", "Ni", "Ni", "Ni", "Ni", "Ni", "Ni", "Ni", "Ni", "Ni", "Ni", "Ni", "Ni", "Ni", "Ni", "Ni", "Ni", "Ni", "Ni", "Ni", "Ni", "Ni", "Ni", "Ni", "Ni", "Ni", "Ni", "Ni", "Ni", "Ni", "Ni", "Ni", "Ni", "Ni", "Ni", "Ni", "Ni", "Ni", "Ni", "Ni", "Ni", "Ni", "Ni", "Ni", "Ni", "Ni", "Ni", "Ni", "Ni", "W", "Ni", "Ni", "Ni", "Ni", "Ni", "Ni", "Ni", "Ni", "Ni", "Ni", "Ni", "Ni", "Ni", "Ni", "Ni", "Ni", "Ni"], "cell": [[7.378801, -2.4596, 0.0], [2.4596, 7.378801, 0.0], [0.0, 0.0, 17.910358]], "positions": [[7.399032, 2.413324, 14.514773], [2.348837, 2.404298, 14.493422], [2.430682, 4.832204, 14.491678], [4.89925, 2.46967, 14.29878], [7.334437, 0.026337, 14.508679], [8.590279, 3.664521, 16.179228], [3.663667, 3.643157, 16.17212], [6.102415, 1.216734, 16.182349], [1.176369, 1.185322, 16.187353], [8.579468, 1.192724, 16.237859], [7.343645, -2.489851, 0.021578], [7.333033, -0.038771, 0.020416], [7.341212, 2.443279, 0.019935], [2.440761, 2.418155, 0.018385], [2.439105, 4.896798, 0.020558], [1.186169, 1.194246, 1.76689], [8.584834, 1.19851, 1.708761], [8.595493, 3.676809, 1.77527], [3.668816, 3.646058, 1.775562], [6.10531, 1.220413, 1.765118], [2.370866, 2.420188, 3.464216], [2.434893, 4.844678, 3.445602], [7.364638, -2.458879, 3.657618], [7.346669, 0.04056, 3.436173], [7.406249, 2.425773, 3.426059], [2.777085, 5.740914, 12.429765], [7.138987, -0.729138, 12.393638], [6.64348, 2.854418, 12.423904], [8.596945, 1.277413, 12.624834], [3.274349, 2.317147, 12.429646], [6.929776, 1.076154, 10.724239], [1.487178, 2.049279, 10.718303], [8.406579, 2.998649, 10.728523], [2.948791, 3.986679, 10.719351], [7.437493, -2.421936, 10.662711], [8.637805, 1.295617, 8.959111], [3.219441, 2.272389, 8.958241], [2.743676, 5.695208, 8.956371], [7.16724, -0.664409, 8.957548], [6.696941, 2.778779, 8.959427], [2.960187, 3.999141, 7.192657], [4.960459, 2.514683, 7.262622], [6.952056, 1.053365, 7.189751], [1.505039, 2.044037, 7.210372], [8.404106, 2.992372, 7.193046], [7.133448, -0.732344, 5.541416], [6.630512, 2.809242, 5.510339], [8.627496, 1.268952, 5.307819], [3.275887, 2.243232, 5.539404], [2.782977, 5.755215, 5.503389], [2.474968, -0.045412, 14.527898], [7.29072, 4.863974, 14.482155], [4.884313, -0.08335, 14.504855], [7.338854, -2.478069, 14.310631], [4.883601, 4.95511, 14.509341], [3.672059, 1.213519, 16.172279], [6.121023, -1.278505, 16.176287], [3.641538, 6.130796, 16.184861], [6.101433, 3.650698, 16.181044], [3.66312, -1.266609, 16.239768], [4.885033, 2.431352, 0.018444], [4.874331, 4.880401, 0.020077], [2.423413, -0.016088, 0.018285], [7.358771, 4.877722, 0.021889], [4.898913, -0.019889, 0.018672], [6.10274, 3.653919, 1.767541], [3.665431, -1.258452, 1.710297], [3.676567, 1.216463, 1.775328], [6.128312, -1.27186, 1.777098], [3.647857, 6.140189, 1.765024], [7.286489, 4.879277, 3.461971], [4.895831, -0.074954, 3.452251], [4.902548, 2.457675, 3.658119], [4.884965, 4.960125, 3.43768], [2.488214, -0.031983, 3.431816], [5.285439, 0.859913, 12.464824], [4.688934, 4.210709, 12.38861], [1.689707, 0.359913, 12.449579], [3.713609, -1.195708, 12.626306], [8.216485, 4.710071, 12.402182], [4.476085, 5.95236, 10.725177], [6.448506, 4.525334, 10.713433], [3.496208, 0.539942, 10.778398], [5.459559, -0.92599, 10.722943], [4.966478, 2.547306, 10.665782], [3.731955, -1.172868, 8.95273], [8.152646, 4.725951, 8.95935], [5.215494, 0.791253, 8.95517], [4.702865, 4.254897, 8.954238], [1.770182, 0.303985, 8.952986], [5.428778, -0.931635, 7.205309], [7.406183, -2.410258, 7.253181], [4.477978, 5.96579, 7.2001], [6.428245, 4.492973, 7.1995], [3.486417, 0.529423, 7.193988], [4.673338, 4.185274, 5.542387], [1.712158, 0.353112, 5.520807], [3.702744, -1.192065, 5.317421], [8.193114, 4.705237, 5.529467], [5.240478, 0.829543, 5.515492]]}, "relaxed_by_dft_angstrom": {"symbols": ["Ni", "Ni", "Ni", "Ni", "Ni", "Ni", "Ni", "Ni", "Ni", "Ni", "Ni", "Ni", "Ni", "Ni", "Ni", "Ni", "Ni", "Ni", "Ni", "Ni", "Ni", "Ni", "Ni", "Ni", "Ni", "Ni", "Ni", "Ni", "Ni", "Ni", "Ni", "Ni", "Ni", "Ni", "Ni", "Ni", "Ni", "Ni", "Ni", "Ni", "Ni", "Ni", "Ni", "Ni", "Ni", "Ni", "Ni", "Ni", "Ni", "Ni", "Ni", "Ni", "Ni", "Ni", "Ni", "Ni", "Ni", "Ni", "Ni", "Ni", "Ni", "Ni", "Ni", "Ni", "Ni", "Ni", "Ni", "Ni", "Ni", "Ni", "Ni", "Ni", "Ni", "Ni", "Ni", "Ni", "Ni", "Ni", "Ni", "Ni", "Ni", "Ni", "W", "Ni", "Ni", "Ni", "Ni", "Ni", "Ni", "Ni", "Ni", "Ni", "Ni", "Ni", "Ni", "Ni", "Ni", "Ni", "Ni", "Ni"], "cell": [[7.378801, -2.4596, 0.0], [2.4596, 7.378801, 0.0], [0.0, 0.0, 17.910358]], "positions": [[7.39868, 2.407139, 14.516408], [2.341605, 2.392526, 14.487105], [2.428513, 4.826294, 14.491221], [4.898845, 2.461108, 14.297647], [7.329373, 0.021742, 14.511795], [8.588852, 3.661417, 16.178693], [3.660076, 3.637662, 16.168896], [6.101366, 1.213584, 16.185188], [1.172214, 1.178141, 16.188722], [8.578765, 1.185425, 16.236793], [7.339927, -2.495466, 0.0231], [7.330462, -0.043706, 0.021068], [7.338967, 2.440635, 0.019595], [2.43829, 2.4139, 0.018057], [2.435139, 4.891789, 0.020691], [1.181613, 1.188224, 1.767978], [8.581904, 1.191087, 1.709193], [8.591582, 3.671193, 1.776478], [3.664622, 3.641075, 1.777141], [6.102097, 1.216453, 1.7633], [2.364346, 2.410743, 3.468546], [2.431259, 4.840245, 3.449297], [7.361403, -2.464195, 3.657408], [7.340072, 0.033016, 3.434247], [7.404181, 2.415645, 3.42621], [2.781878, 5.749042, 12.433644], [7.142156, -0.718732, 12.38869], [6.647633, 2.85782, 12.426017], [8.607081, 1.279819, 12.621809], [3.283505, 2.324724, 12.429826], [6.934609, 1.082562, 10.729119], [1.484432, 2.058243, 10.713408], [8.407209, 3.005025, 10.728651], [2.950206, 3.993471, 10.719378], [7.441916, -2.415851, 10.664159], [8.642724, 1.303018, 8.959594], [3.218628, 2.281162, 8.952806], [2.743702, 5.704029, 8.956145], [7.170546, -0.658141, 8.957274], [6.700163, 2.781276, 8.959107], [2.962329, 4.006658, 7.190547], [4.964726, 2.520939, 7.26588], [6.955922, 1.059594, 7.184253], [1.508224, 2.050725, 7.213671], [8.405081, 2.998119, 7.195902], [7.137442, -0.726748, 5.545412], [6.63267, 2.820284, 5.508746], [8.630024, 1.271603, 5.311694], [3.283187, 2.250956, 5.539865], [2.78797, 5.760007, 5.502852], [2.471617, -0.053904, 14.532578], [7.291371, 4.857414, 14.480881], [4.885226, -0.084835, 14.507638], [7.340419, -2.480921, 14.313174], [4.878722, 4.945044, 14.513324], [3.667265, 1.206545, 16.171493], [6.119061, -1.282639, 16.175336], [3.639919, 6.126283, 16.187056], [6.099202, 3.645849, 16.17902], [3.660446, -1.274737, 16.240149], [4.880845, 2.425427, 0.016758], [4.87108, 4.873308, 0.020759], [2.420631, -0.020545, 0.019207], [7.356874, 4.873913, 0.022714], [4.89623, -0.025196, 0.018031], [6.099793, 3.648327, 1.76798], [3.662787, -1.26605, 1.710009], [3.671974, 1.210721, 1.773993], [6.124319, -1.276823, 1.77895], [3.643837, 6.135051, 1.763614], [7.281252, 4.869338, 3.467858], [4.889925, -0.080073, 3.452643], [4.899866, 2.452018, 3.655479], [4.880419, 4.953389, 3.434338], [2.48287, -0.041312, 3.429957], [5.28612, 0.860563, 12.468072], [4.694387, 4.218572, 12.38361], [1.691964, 0.377955, 12.456366], [3.713415, -1.190106, 12.633723], [8.22097, 4.719895, 12.401124], [4.471354, 5.952014, 10.724084], [6.448501, 4.531518, 10.716738], [3.501047, 0.54422, 10.777459], [5.469139, -0.924519, 10.717167], [4.973557, 2.554925, 10.661031], [3.735685, -1.171112, 8.949127], [8.151242, 4.730909, 8.959919], [5.221508, 0.797915, 8.949073], [4.704522, 4.260278, 8.956383], [1.769288, 0.306127, 8.945194], [5.43268, -0.92655, 7.210025], [7.410714, -2.405027, 7.250766], [4.480108, 5.970074, 7.202783], [6.42956, 4.498369, 7.196307], [3.488735, 0.533283, 7.186481], [4.674698, 4.192154, 5.545112], [1.716872, 0.363639, 5.519004], [3.704211, -1.188504, 5.317132], [8.199416, 4.712965, 5.532679], [5.244931, 0.831395, 5.512256]]}}, {"cell": "Σ5(100) twist boundary with one W", "site": "in place of one Ni, 0.2 Å from site 1, with like sites only 2.27 Å apart, 11 neighbours at 2.31–2.88 Å and the next at 3.29", "energy_from_the_grain_eV": -0.118, "dft_version": "0.2.0", "k_mesh": [4, 4, 2], "energy_eV": -589070.8382929933, "stress_GPa": [[1.2685, 0.092, -0.3139], [0.092, 1.1772, -0.1391], [-0.3139, -0.1391, -0.5552]], "total_site_moment_bohr_magnetons": 77.17, "start_made_by": "relaxation in the learned potential PET-OMat", "start_angstrom": {"symbols": ["Ni", "Ni", "Ni", "Ni", "Ni", "Ni", "Ni", "Ni", "Ni", "Ni", "Ni", "Ni", "Ni", "Ni", "Ni", "Ni", "Ni", "Ni", "Ni", "Ni", "Ni", "Ni", "Ni", "Ni", "Ni", "Ni", "W", "Ni", "Ni", "Ni", "Ni", "Ni", "Ni", "Ni", "Ni", "Ni", "Ni", "Ni", "Ni", "Ni", "Ni", "Ni", "Ni", "Ni", "Ni", "Ni", "Ni", "Ni", "Ni", "Ni", "Ni", "Ni", "Ni", "Ni", "Ni", "Ni", "Ni", "Ni", "Ni", "Ni", "Ni", "Ni", "Ni", "Ni", "Ni", "Ni", "Ni", "Ni", "Ni", "Ni", "Ni", "Ni", "Ni", "Ni", "Ni", "Ni", "Ni", "Ni", "Ni", "Ni", "Ni", "Ni", "Ni", "Ni", "Ni", "Ni", "Ni", "Ni", "Ni", "Ni", "Ni", "Ni", "Ni", "Ni", "Ni", "Ni", "Ni", "Ni", "Ni", "Ni"], "cell": [[7.378801, -2.4596, 0.0], [2.4596, 7.378801, 0.0], [0.0, 0.0, 17.910358]], "positions": [[7.482236, 2.524769, 14.476778], [2.455807, 2.496414, 14.525678], [2.522182, 4.884794, 14.486794], [4.934123, 2.477096, 14.281886], [7.454628, 0.090596, 14.582208], [8.685077, 3.735118, 16.179684], [3.762164, 3.709999, 16.182126], [6.186491, 1.304176, 16.187373], [1.290259, 1.238843, 16.19784], [8.6832, 1.295062, 16.258023], [7.442023, -2.427054, 0.02446], [7.426073, 0.034486, 0.017988], [7.423707, 2.513959, 0.024538], [2.52549, 2.484543, 0.025883], [2.537749, 4.973208, 0.031316], [1.26809, 1.252694, 1.773516], [8.660297, 1.272818, 1.711936], [8.678394, 3.734884, 1.776894], [3.757013, 3.70931, 1.7715], [6.193795, 1.282741, 1.780227], [2.450959, 2.50186, 3.431524], [2.521314, 4.889049, 3.453059], [7.406629, -2.435841, 3.661002], [7.43402, 0.0847, 3.443114], [7.486922, 2.507527, 3.468092], [2.720112, 5.708819, 12.386991], [6.99823, -0.775949, 12.489417], [6.522309, 2.696972, 12.404059], [8.556725, 1.243783, 12.622146], [3.154444, 2.20599, 12.397554], [6.836944, 0.989235, 10.710523], [1.395963, 1.993372, 10.733879], [8.31757, 2.917746, 10.700763], [2.884784, 3.933491, 10.711569], [7.328656, -2.459686, 10.656367], [8.554339, 1.222385, 8.957424], [3.133345, 2.211983, 8.945021], [2.664508, 5.630335, 8.950231], [7.073498, -0.724356, 8.956239], [6.598314, 2.719354, 8.946413], [2.884759, 3.922989, 7.201429], [4.873076, 2.466798, 7.26005], [6.858117, 0.987238, 7.205874], [1.415893, 1.983179, 7.200077], [8.319782, 2.929614, 7.212418], [7.035465, -0.775658, 5.510724], [6.554974, 2.734823, 5.532117], [8.586695, 1.233915, 5.317306], [3.195298, 2.168124, 5.533605], [2.686323, 5.710225, 5.547302], [2.60066, 0.0435, 14.47224], [7.391278, 4.978234, 14.519473], [5.01842, -0.02297, 14.487827], [7.434882, -2.451162, 14.309904], [4.980287, 5.00056, 14.491858], [3.762161, 1.274769, 16.18114], [6.218176, -1.210807, 16.20779], [3.749841, 6.189603, 16.17555], [6.190642, 3.721295, 16.173675], [3.749378, -1.183423, 16.233125], [4.975614, 2.500402, 0.026389], [4.970522, 4.948594, 0.025151], [2.511213, 0.04312, 0.026938], [7.442169, 4.942931, 0.02293], [4.987792, 0.05074, 0.023355], [6.186787, 3.711998, 1.777796], [3.743308, -1.187644, 1.716463], [3.760072, 1.274108, 1.776629], [6.216296, -1.209508, 1.76524], [3.73524, 6.202432, 1.784608], [7.372312, 4.960343, 3.432165], [4.984948, -0.031871, 3.453138], [4.946329, 2.480159, 3.662887], [4.974588, 5.005967, 3.44526], [2.57047, 0.050154, 3.469373], [5.079078, 0.800202, 12.363698], [4.587954, 4.138397, 12.416299], [1.656735, 0.269328, 12.404152], [3.704941, -1.256244, 12.621974], [8.124593, 4.559708, 12.414557], [4.412638, 5.900075, 10.713634], [6.338828, 4.421185, 10.722242], [3.38026, 0.481276, 10.69423], [5.328012, -1.005426, 10.711866], [4.850684, 2.46813, 10.645509], [3.623238, -1.238555, 8.94742], [8.04825, 4.66379, 8.95764], [5.113015, 0.724578, 8.953545], [4.61971, 4.194851, 8.953673], [1.678207, 0.251346, 8.95765], [5.344761, -0.990995, 7.209472], [7.325731, -2.453757, 7.268564], [4.392882, 5.907587, 7.197398], [6.337904, 4.450174, 7.192448], [3.396807, 0.47042, 7.211603], [4.577324, 4.142303, 5.507234], [1.632054, 0.278738, 5.529663], [3.669677, -1.224444, 5.318914], [8.117858, 4.627641, 5.532416], [5.1454, 0.789507, 5.5481]]}, "relaxed_by_dft_angstrom": {"symbols": ["Ni", "Ni", "Ni", "Ni", "Ni", "Ni", "Ni", "Ni", "Ni", "Ni", "Ni", "Ni", "Ni", "Ni", "Ni", "Ni", "Ni", "Ni", "Ni", "Ni", "Ni", "Ni", "Ni", "Ni", "Ni", "Ni", "W", "Ni", "Ni", "Ni", "Ni", "Ni", "Ni", "Ni", "Ni", "Ni", "Ni", "Ni", "Ni", "Ni", "Ni", "Ni", "Ni", "Ni", "Ni", "Ni", "Ni", "Ni", "Ni", "Ni", "Ni", "Ni", "Ni", "Ni", "Ni", "Ni", "Ni", "Ni", "Ni", "Ni", "Ni", "Ni", "Ni", "Ni", "Ni", "Ni", "Ni", "Ni", "Ni", "Ni", "Ni", "Ni", "Ni", "Ni", "Ni", "Ni", "Ni", "Ni", "Ni", "Ni", "Ni", "Ni", "Ni", "Ni", "Ni", "Ni", "Ni", "Ni", "Ni", "Ni", "Ni", "Ni", "Ni", "Ni", "Ni", "Ni", "Ni", "Ni", "Ni", "Ni"], "cell": [[7.378801, -2.4596, 0.0], [2.4596, 7.378801, 0.0], [0.0, 0.0, 17.910358]], "positions": [[7.491257, 2.526876, 14.471843], [2.458091, 2.504236, 14.527609], [2.532802, 4.893837, 14.486049], [4.939779, 2.485264, 14.280051], [7.457613, 0.082423, 14.588797], [8.690727, 3.733642, 16.181846], [3.76914, 3.712722, 16.180898], [6.19031, 1.308688, 16.186714], [1.297835, 1.240483, 16.202738], [8.688963, 1.298281, 16.256086], [7.447789, -2.425987, 0.025491], [7.431544, 0.037801, 0.01871], [7.426621, 2.513395, 0.02308], [2.53132, 2.486477, 0.024726], [2.542174, 4.975204, 0.02957], [1.274165, 1.254654, 1.77207], [8.667173, 1.277385, 1.711391], [8.683365, 3.736179, 1.777708], [3.763923, 3.710465, 1.769081], [6.199055, 1.284497, 1.780651], [2.457196, 2.507132, 3.428302], [2.531307, 4.890602, 3.453124], [7.412299, -2.434571, 3.659752], [7.442674, 0.085769, 3.442246], [7.492739, 2.511944, 3.471365], [2.713347, 5.709162, 12.383481], [6.977614, -0.774238, 12.501622], [6.516102, 2.691713, 12.404937], [8.559017, 1.247929, 12.620061], [3.145671, 2.200021, 12.398864], [6.834258, 0.988715, 10.707027], [1.398177, 1.993735, 10.73538], [8.311604, 2.912906, 10.690729], [2.88173, 3.93144, 10.710712], [7.321662, -2.465531, 10.657623], [8.549257, 1.217353, 8.958104], [3.129325, 2.21029, 8.942996], [2.659987, 5.626471, 8.947912], [7.071518, -0.727205, 8.95642], [6.593078, 2.71661, 8.943576], [2.877577, 3.92029, 7.20185], [4.865461, 2.464447, 7.261896], [6.854038, 0.98413, 7.205495], [1.411704, 1.979385, 7.199147], [8.314958, 2.927334, 7.217094], [7.026839, -0.777746, 5.505046], [6.549406, 2.731334, 5.53339], [8.582334, 1.232122, 5.31764], [3.187547, 2.161809, 5.533531], [2.676959, 5.709131, 5.550491], [2.608625, 0.052845, 14.471246], [7.404666, 4.984169, 14.518527], [5.02862, -0.018368, 14.488575], [7.440285, -2.450872, 14.320162], [4.99, 5.00786, 14.490611], [3.765657, 1.278878, 16.178756], [6.223296, -1.208261, 16.214944], [3.756414, 6.190272, 16.17647], [6.199031, 3.725434, 16.170262], [3.755215, -1.17751, 16.233257], [4.980724, 2.504245, 0.02408], [4.976225, 4.951112, 0.02488], [2.51663, 0.042314, 0.028922], [7.446122, 4.942575, 0.022065], [4.991328, 0.05398, 0.023694], [6.193043, 3.713634, 1.777771], [3.749013, -1.183215, 1.717971], [3.765906, 1.277358, 1.778014], [6.22164, -1.208844, 1.763565], [3.739941, 6.203111, 1.786502], [7.378812, 4.964366, 3.430876], [4.995615, -0.031082, 3.454008], [4.951343, 2.482217, 3.662128], [4.983931, 5.008229, 3.446097], [2.578753, 0.05631, 3.474722], [5.064332, 0.803442, 12.359265], [4.579218, 4.139069, 12.418887], [1.655242, 0.260589, 12.402283], [3.704877, -1.25682, 12.622622], [8.11084, 4.538124, 12.402723], [4.404828, 5.896617, 10.709451], [6.331747, 4.418846, 10.718849], [3.370503, 0.478575, 10.691114], [5.314627, -1.005602, 10.71087], [4.845638, 2.46374, 10.644591], [3.613669, -1.239728, 8.944526], [8.042404, 4.664745, 8.960664], [5.107585, 0.721261, 8.956188], [4.616335, 4.191697, 8.955287], [1.671324, 0.248415, 8.959155], [5.339154, -0.992263, 7.210071], [7.317038, -2.453542, 7.269513], [4.386084, 5.904514, 7.198332], [6.33383, 4.445915, 7.194011], [3.392608, 0.467072, 7.21476], [4.567612, 4.140654, 5.50376], [1.625554, 0.271844, 5.530996], [3.665547, -1.226603, 5.322032], [8.109899, 4.62273, 5.534395], [5.13833, 0.788755, 5.550371]]}}], "run_times": ["r²SCAN equation of state in the DFT code (1 atoms): 30 s on 16 vCPUs (AMD EPYC).", "vibrations with the learned potential PET-OMat (108 atoms): 71 s on 16 vCPUs (AMD EPYC).", "search for sites, and vibrations, with the learned potential PET-OMat, 4 runs (88 to 108 atoms): 88 to 223 s each on 16 vCPUs (AMD EPYC, Intel Xeon).", "r²SCAN relaxation, 4 runs (100 to 108 atoms): 260 to 1,003 s each on 16 vCPUs (AMD EPYC, Intel Xeon).", "search for the boundary's structure with the learned potential PET-OMat, 3 runs (88 to 100 atoms): 43 to 80 s each on 16 vCPUs (AMD EPYC, Intel Xeon).", "r²SCAN relaxation, 10 runs (88 to 100 atoms): 182 to 3,042 s each on 60 vCPUs (AMD EPYC)."]}